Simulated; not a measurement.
{"material": "Cu in Au at 400 K", "family": "solutes at the grain boundaries of liners, plugs and other chip metals", "design": {"metal": "Au", "solute": "Cu", "kelvin": 400}, "subject": "A solute's segregation to high-angle grain boundaries of a metal", "method": "The DFT code: r²SCAN with PAW at 420 eV and Gaussian smearing of 0.2 eV, extrapolated to none, with spin where the host is Co, and a starting spin on solutes that may keep one. One solute lies in a crystal of 96 to 128 atoms, or at one of three high-angle boundaries in a periodic bicrystal of 80 to 112. The learned potential PET-OMat (or PET-MAD, for Ti, and for O and F in Co, Mo and W) picks up to four sites at each, and DFT relaxes them. The boundaries' widths, the harmonic vibrations and the thermal expansion come from such a potential. White and Coghlan's isotherm combines the sites. Each energy is corrected, from DFT's stress, for the strain that the cell would release if the grain could swell or the boundary widen. The boundary's stiffness is the potential's.", "check_against_measurements": {"summary": "No usable free energy of one solute was found measured in any of these metals, so the checks are on others. On fourteen pairs in Cu, Ni, Al, Pt and Nb, the change between two solutes was 0.28 eV off, against 0.46 for predicting no change, and on ten in Fe it was 0.55 against 0.35, mostly since P and S were 1.1 and 0.7 eV too strong, with nearly every large change in the right direction. The measured values were about 0.6 of ours, so the error grows with the strength. Four pairs in hcp metals were checked, which is too few for a verdict. Ca and Y in Mg (−0.37 and −0.25 eV) were near the −0.32 and −0.27 that we derived from single boundaries' profiles (Mouhib 2024, whose own value from the peak is about −0.16, and Robson 2016). Co and Cr in Zr were too strong by 1.2 and 0.5 eV, against tracer diffusion's −0.07 and 0 (Corvalán Moya 2007), and the cause is unchecked. In an as-grown Ru film, which needn't be at equilibrium, one impurity that segregates in our calculation wasn't enriched at the boundaries (Wang and co-workers). Nothing checks the deepest site or the added volume, and the clean boundaries' energies, which the reports print, failed a check against hot metals, by threefold in W and Mo.", "properties": {"free energy of segregation to the boundaries": {"bar": "unchecked", "least_change_taken_as_resolved": "0.7 eV"}}, "failed": {"a clean boundary's energy": "an error in a change of 0.60 in the logarithm, against a bar of 0.30 and 0.50 for predicting no change"}}, "limits": "Three ordered boundaries stand for a polycrystal's. The sites fill independently, so solutes neither attract nor repel one another, beyond their own images 5 to 10 Å away. Whether the solute would dissolve or precipitate isn't tested. A site is set aside if the boundary rebuilds around it and stays so without the solute. In the small cell one grain can slide about 1 Å towards a solute. Such sites are kept, and their number is rough. A solute with no preference comes out near −0.05 eV, since the sites that are counted can make several monolayers. The boundaries in Ti, hcp Co and Au include twins or other boundaries of low energy, since some that are more general rebuild in the potential. r²SCAN in the DFT code gives hcp Co a fault of −75 mJ/m², against a measured 27 (Korner 1983), and magnetises Pd, which is held nonmagnetic here. The causes are unchecked. A solute with spin starts from one state in each cell, and no lower one is sought. In test cells of non-magnetic metals, of which only Cu's had a grain boundary, other starts lowered none by more than 0.13 eV, except Co in Au (0.7 eV). At the twist boundaries of Ti and hcp Co, the k-mesh lacks some of the cell's symmetry along its long axis, which the DFT code may warn of. The effect wasn't measured.", "values": [{"property": "volume that one dissolved atom adds", "value": -5.106, "unit": "Å³"}, {"property": "free energy of segregation to the boundaries", "value": -0.074, "unit": "eV"}, {"property": "segregation energy at the deepest site that was calculated", "value": -0.015, "unit": "eV"}], "free_energy_of_segregation_eV_by_kelvin": {"400": -0.074, "500": -0.099, "600": -0.128, "700": -0.16, "800": -0.194, "900": -0.23}, "report": "Au is fcc here, with a = 4.124 Å and a bulk modulus of 153 GPa.\nIn the grain, Cu (in place of one Au, 12 neighbours at 2.86 Å and the next at 4.13) changes the volume by -5.11 Å³, or -29% of one Au atom's. The learned potential PET-OMat relaxed that cell, and r²SCAN's forces on it were too small to ask for a further step.\nThe energy to move one Cu from the grain to each site, without vibrations, so that a negative one attracts it. The learned potential PET-OMat picked and first relaxed these sites, and r²SCAN in the DFT code relaxed them further wherever its forces asked for that. A site's number names a place in that clean boundary, and is the same for every solute in this metal. Its count can take in other sites that are nearly alike.\n  Σ9(221) tilt, clean 0.28 J/m² at 0 K:\n    -0.01 eV, counted as 7.8 sites/nm² (in place of one Au, 0.0 Å from site 10, with like sites only 2.92 Å apart, 12 neighbours at 2.77–3.00 Å and the next at 4.06)\n    +0.01 eV, counted as 7.8 sites/nm² (in place of one Au, 0.1 Å from site 1, with like sites only 2.92 Å apart, 10 neighbours at 2.62–2.91 Å and the next at 4.02)\n    +0.03 eV, counted as 7.8 sites/nm² (in place of one Au, 0.0 Å from site 9, with like sites only 2.92 Å apart, 12 neighbours at 2.77–2.91 Å and the next at 4.06)\n    +0.11 eV, counted as 7.8 sites/nm² (interstitial, with like sites only 2.91 Å apart, 8 neighbours at 2.46–2.66 Å and the next at 3.57)\n  Σ11(113) tilt, clean 0.12 J/m² at 0 K:\n    -0.01 eV, counted as 21.3 sites/nm² (in place of one Au, 0.0 Å from site 4, with like sites only 2.86 Å apart, 12 neighbours at 2.80–2.95 Å and the next at 4.03)\n    +0.02 eV, counted as 14.2 sites/nm² (in place of one Au, 0.1 Å from site 1, with like sites only 2.75 Å apart, 11 neighbours at 2.65–2.99 Å and the next at 3.97)\n    +0.16 eV, counted as 7.1 sites/nm² (in place of one Au, 0.1 Å from site 3, with like sites only 2.92 Å apart, 12 neighbours at 2.86–3.03 Å and the next at 4.19)\n  Σ5(100) twist, clean 0.32 J/m² at 0 K:\n    -0.02 eV, counted as 18.8 sites/nm² (in place of one Au, 0.1 Å from site 4, with like sites only 2.85 Å apart, 12 neighbours at 2.79–3.14 Å and the next at 4.12)\n    -0.01 eV, counted as 4.7 sites/nm² (in place of one Au, 0.0 Å from site 5, 12 neighbours at 2.81–2.92 Å and the next at 4.08)\n    +0.02 eV, counted as 18.8 sites/nm² (in place of one Au, 0.3 Å from site 1, with like sites only 2.70 Å apart, 10 neighbours at 2.57–3.25 Å and the next at 3.87)\n    +0.25 eV, counted as 9.4 sites/nm² (interstitial, 9 neighbours at 2.49–2.77 Å and the next at 3.61)\nTo the three boundaries together, at 400 K and a quarter of a monolayer, the free energy of segregation is -0.07 eV. It would be -0.04 without the vibrations and thermal expansion, which are the learned potential's, on the structures that it relaxed.", "cells": [{"cell": "clean grain", "dft_version": "0.2.0", "k_mesh": [6, 6, 6], "energy_eV": -1421658.4147126144, "stress_GPa": [[-0.0061, 0.0, 0.0], [0.0, -0.0061, 0.0], [0.0, 0.0, -0.0061]], "total_site_moment_bohr_magnetons": 0.0, "start_made_by": "the ideal lattice", "start_angstrom": {"symbols": ["Au", "Au", "Au", "Au", "Au", "Au", "Au", "Au", "Au", "Au", "Au", "Au", "Au", "Au", "Au", "Au", "Au", "Au", "Au", "Au", "Au", "Au", "Au", "Au", "Au", "Au", "Au", "Au", "Au", "Au", "Au", "Au", "Au", "Au", "Au", "Au", "Au", "Au", "Au", "Au", "Au", "Au", "Au", "Au", "Au", "Au", "Au", "Au", "Au", "Au", "Au", "Au", "Au", "Au", "Au", "Au", "Au", "Au", "Au", "Au", "Au", "Au", "Au", "Au", "Au", "Au", "Au", "Au", "Au", "Au", "Au", "Au", "Au", "Au", "Au", "Au", "Au", "Au", "Au", "Au", "Au", "Au", "Au", "Au", "Au", "Au", "Au", "Au", "Au", "Au", "Au", "Au", "Au", "Au", "Au", "Au", "Au", "Au", "Au", "Au", "Au", "Au", "Au", "Au", "Au", "Au", "Au", "Au"], "cell": [[12.3729, 0.0, 0.0], [0.0, 12.3729, 0.0], [0.0, 0.0, 12.3729]], "positions": [[0.0, 0.0, 0.0], [0.0, 2.06215, 2.06215], [2.06215, 0.0, 2.06215], [2.06215, 2.06215, 0.0], [0.0, 0.0, 4.1243], [0.0, 2.06215, 6.18645], [2.06215, 0.0, 6.18645], [2.06215, 2.06215, 4.1243], [0.0, 0.0, 8.2486], [0.0, 2.06215, 10.31075], [2.06215, 0.0, 10.31075], [2.06215, 2.06215, 8.2486], [0.0, 4.1243, 0.0], [0.0, 6.18645, 2.06215], [2.06215, 4.1243, 2.06215], [2.06215, 6.18645, 0.0], [0.0, 4.1243, 4.1243], [0.0, 6.18645, 6.18645], [2.06215, 4.1243, 6.18645], [2.06215, 6.18645, 4.1243], [0.0, 4.1243, 8.2486], [0.0, 6.18645, 10.31075], [2.06215, 4.1243, 10.31075], [2.06215, 6.18645, 8.2486], [0.0, 8.2486, 0.0], [0.0, 10.31075, 2.06215], [2.06215, 8.2486, 2.06215], [2.06215, 10.31075, 0.0], [0.0, 8.2486, 4.1243], [0.0, 10.31075, 6.18645], [2.06215, 8.2486, 6.18645], [2.06215, 10.31075, 4.1243], [0.0, 8.2486, 8.2486], [0.0, 10.31075, 10.31075], [2.06215, 8.2486, 10.31075], [2.06215, 10.31075, 8.2486], [4.1243, 0.0, 0.0], [4.1243, 2.06215, 2.06215], [6.18645, 0.0, 2.06215], [6.18645, 2.06215, 0.0], [4.1243, 0.0, 4.1243], [4.1243, 2.06215, 6.18645], [6.18645, 0.0, 6.18645], [6.18645, 2.06215, 4.1243], [4.1243, 0.0, 8.2486], [4.1243, 2.06215, 10.31075], [6.18645, 0.0, 10.31075], [6.18645, 2.06215, 8.2486], [4.1243, 4.1243, 0.0], [4.1243, 6.18645, 2.06215], [6.18645, 4.1243, 2.06215], [6.18645, 6.18645, 0.0], [4.1243, 4.1243, 4.1243], [4.1243, 6.18645, 6.18645], [6.18645, 4.1243, 6.18645], [6.18645, 6.18645, 4.1243], [4.1243, 4.1243, 8.2486], [4.1243, 6.18645, 10.31075], [6.18645, 4.1243, 10.31075], [6.18645, 6.18645, 8.2486], [4.1243, 8.2486, 0.0], [4.1243, 10.31075, 2.06215], [6.18645, 8.2486, 2.06215], [6.18645, 10.31075, 0.0], [4.1243, 8.2486, 4.1243], [4.1243, 10.31075, 6.18645], [6.18645, 8.2486, 6.18645], [6.18645, 10.31075, 4.1243], [4.1243, 8.2486, 8.2486], [4.1243, 10.31075, 10.31075], [6.18645, 8.2486, 10.31075], [6.18645, 10.31075, 8.2486], [8.2486, 0.0, 0.0], [8.2486, 2.06215, 2.06215], [10.31075, 0.0, 2.06215], [10.31075, 2.06215, 0.0], [8.2486, 0.0, 4.1243], [8.2486, 2.06215, 6.18645], [10.31075, 0.0, 6.18645], [10.31075, 2.06215, 4.1243], [8.2486, 0.0, 8.2486], [8.2486, 2.06215, 10.31075], [10.31075, 0.0, 10.31075], [10.31075, 2.06215, 8.2486], [8.2486, 4.1243, 0.0], [8.2486, 6.18645, 2.06215], [10.31075, 4.1243, 2.06215], [10.31075, 6.18645, 0.0], [8.2486, 4.1243, 4.1243], [8.2486, 6.18645, 6.18645], [10.31075, 4.1243, 6.18645], [10.31075, 6.18645, 4.1243], [8.2486, 4.1243, 8.2486], [8.2486, 6.18645, 10.31075], [10.31075, 4.1243, 10.31075], [10.31075, 6.18645, 8.2486], [8.2486, 8.2486, 0.0], [8.2486, 10.31075, 2.06215], [10.31075, 8.2486, 2.06215], [10.31075, 10.31075, 0.0], [8.2486, 8.2486, 4.1243], [8.2486, 10.31075, 6.18645], [10.31075, 8.2486, 6.18645], [10.31075, 10.31075, 4.1243], [8.2486, 8.2486, 8.2486], [8.2486, 10.31075, 10.31075], [10.31075, 8.2486, 10.31075], [10.31075, 10.31075, 8.2486]]}, "relaxed_by_dft_angstrom": {"symbols": ["Au", "Au", "Au", "Au", "Au", "Au", "Au", "Au", "Au", "Au", "Au", "Au", "Au", "Au", "Au", "Au", "Au", "Au", "Au", "Au", "Au", "Au", "Au", "Au", "Au", "Au", "Au", "Au", "Au", "Au", "Au", "Au", "Au", "Au", "Au", "Au", "Au", "Au", "Au", "Au", "Au", "Au", "Au", "Au", "Au", "Au", "Au", "Au", "Au", "Au", "Au", "Au", "Au", "Au", "Au", "Au", "Au", "Au", "Au", "Au", "Au", "Au", "Au", "Au", "Au", "Au", "Au", "Au", "Au", "Au", "Au", "Au", "Au", "Au", "Au", "Au", "Au", "Au", "Au", "Au", "Au", "Au", "Au", "Au", "Au", "Au", "Au", "Au", "Au", "Au", "Au", "Au", "Au", "Au", "Au", "Au", "Au", "Au", "Au", "Au", "Au", "Au", "Au", "Au", "Au", "Au", "Au", "Au"], "cell": [[12.3729, 0.0, 0.0], [0.0, 12.3729, 0.0], [0.0, 0.0, 12.3729]], "positions": [[0.0, 0.0, 0.0], [0.0, 2.06215, 2.06215], [2.06215, 0.0, 2.06215], [2.06215, 2.06215, 0.0], [0.0, 0.0, 4.1243], [0.0, 2.06215, 6.18645], [2.06215, 0.0, 6.18645], [2.06215, 2.06215, 4.1243], [0.0, 0.0, 8.2486], [0.0, 2.06215, 10.31075], [2.06215, 0.0, 10.31075], [2.06215, 2.06215, 8.2486], [0.0, 4.1243, 0.0], [0.0, 6.18645, 2.06215], [2.06215, 4.1243, 2.06215], [2.06215, 6.18645, 0.0], [0.0, 4.1243, 4.1243], [0.0, 6.18645, 6.18645], [2.06215, 4.1243, 6.18645], [2.06215, 6.18645, 4.1243], [0.0, 4.1243, 8.2486], [0.0, 6.18645, 10.31075], [2.06215, 4.1243, 10.31075], [2.06215, 6.18645, 8.2486], [0.0, 8.2486, 0.0], [0.0, 10.31075, 2.06215], [2.06215, 8.2486, 2.06215], [2.06215, 10.31075, 0.0], [0.0, 8.2486, 4.1243], [0.0, 10.31075, 6.18645], [2.06215, 8.2486, 6.18645], [2.06215, 10.31075, 4.1243], [0.0, 8.2486, 8.2486], [0.0, 10.31075, 10.31075], [2.06215, 8.2486, 10.31075], [2.06215, 10.31075, 8.2486], [4.1243, 0.0, 0.0], [4.1243, 2.06215, 2.06215], [6.18645, 0.0, 2.06215], [6.18645, 2.06215, 0.0], [4.1243, 0.0, 4.1243], [4.1243, 2.06215, 6.18645], [6.18645, 0.0, 6.18645], [6.18645, 2.06215, 4.1243], [4.1243, 0.0, 8.2486], [4.1243, 2.06215, 10.31075], [6.18645, 0.0, 10.31075], [6.18645, 2.06215, 8.2486], [4.1243, 4.1243, 0.0], [4.1243, 6.18645, 2.06215], [6.18645, 4.1243, 2.06215], [6.18645, 6.18645, 0.0], [4.1243, 4.1243, 4.1243], [4.1243, 6.18645, 6.18645], [6.18645, 4.1243, 6.18645], [6.18645, 6.18645, 4.1243], [4.1243, 4.1243, 8.2486], [4.1243, 6.18645, 10.31075], [6.18645, 4.1243, 10.31075], [6.18645, 6.18645, 8.2486], [4.1243, 8.2486, 0.0], [4.1243, 10.31075, 2.06215], [6.18645, 8.2486, 2.06215], [6.18645, 10.31075, 0.0], [4.1243, 8.2486, 4.1243], [4.1243, 10.31075, 6.18645], [6.18645, 8.2486, 6.18645], [6.18645, 10.31075, 4.1243], [4.1243, 8.2486, 8.2486], [4.1243, 10.31075, 10.31075], [6.18645, 8.2486, 10.31075], [6.18645, 10.31075, 8.2486], [8.2486, 0.0, 0.0], [8.2486, 2.06215, 2.06215], [10.31075, 0.0, 2.06215], [10.31075, 2.06215, 0.0], [8.2486, 0.0, 4.1243], [8.2486, 2.06215, 6.18645], [10.31075, 0.0, 6.18645], [10.31075, 2.06215, 4.1243], [8.2486, 0.0, 8.2486], [8.2486, 2.06215, 10.31075], [10.31075, 0.0, 10.31075], [10.31075, 2.06215, 8.2486], [8.2486, 4.1243, 0.0], [8.2486, 6.18645, 2.06215], [10.31075, 4.1243, 2.06215], [10.31075, 6.18645, 0.0], [8.2486, 4.1243, 4.1243], [8.2486, 6.18645, 6.18645], [10.31075, 4.1243, 6.18645], [10.31075, 6.18645, 4.1243], [8.2486, 4.1243, 8.2486], [8.2486, 6.18645, 10.31075], [10.31075, 4.1243, 10.31075], [10.31075, 6.18645, 8.2486], [8.2486, 8.2486, 0.0], [8.2486, 10.31075, 2.06215], [10.31075, 8.2486, 2.06215], [10.31075, 10.31075, 0.0], [8.2486, 8.2486, 4.1243], [8.2486, 10.31075, 6.18645], [10.31075, 8.2486, 6.18645], [10.31075, 10.31075, 4.1243], [8.2486, 8.2486, 8.2486], [8.2486, 10.31075, 10.31075], [10.31075, 8.2486, 10.31075], [10.31075, 10.31075, 8.2486]]}}, {"cell": "grain with one Cu", "site": "in place of one Au, 12 neighbours at 2.86 Å and the next at 4.13", "energy_from_the_grain_eV": 0.0, "k_mesh": [6, 6, 6], "energy_eV": -1415126.1371469174, "stress_GPa": [[0.4058, 0.0, -0.0], [0.0, 0.4058, -0.0], [-0.0, -0.0, 0.4058]], "total_site_moment_bohr_magnetons": 0.0, "start_made_by": "relaxation in the learned potential PET-OMat", "start_angstrom": {"symbols": ["Cu", "Au", "Au", "Au", "Au", "Au", "Au", "Au", "Au", "Au", "Au", "Au", "Au", "Au", "Au", "Au", "Au", "Au", "Au", "Au", "Au", "Au", "Au", "Au", "Au", "Au", "Au", "Au", "Au", "Au", "Au", "Au", "Au", "Au", "Au", "Au", "Au", "Au", "Au", "Au", "Au", "Au", "Au", "Au", "Au", "Au", "Au", "Au", "Au", "Au", "Au", "Au", "Au", "Au", "Au", "Au", "Au", "Au", "Au", "Au", "Au", "Au", "Au", "Au", "Au", "Au", "Au", "Au", "Au", "Au", "Au", "Au", "Au", "Au", "Au", "Au", "Au", "Au", "Au", "Au", "Au", "Au", "Au", "Au", "Au", "Au", "Au", "Au", "Au", "Au", "Au", "Au", "Au", "Au", "Au", "Au", "Au", "Au", "Au", "Au", "Au", "Au", "Au", "Au", "Au", "Au", "Au", "Au"], "cell": [[12.3729, 0.0, 0.0], [0.0, 12.3729, 0.0], [0.0, 0.0, 12.3729]], "positions": [[0.001141, 0.002503, 0.005775], [0.001141, 2.026225, 2.029497], [2.024863, 0.002503, 2.029497], [2.024863, 2.026225, 0.005775], [0.001141, 0.002503, 4.136688], [0.001141, 2.06741, 6.192225], [2.066048, 0.002503, 6.192225], [2.057353, 2.058715, 4.119435], [0.001141, 0.002503, 8.247763], [0.001141, 2.026225, 10.354954], [2.024863, 0.002503, 10.354954], [2.057353, 2.058715, 8.265015], [0.001141, 4.133416, 0.005775], [0.001141, 6.188953, 2.070682], [2.057353, 4.116163, 2.061986], [2.066048, 6.188953, 0.005775], [0.001141, 4.118541, 4.121813], [0.001141, 6.188953, 6.192225], [2.061377, 4.124536, 6.192225], [2.061377, 6.188953, 4.127808], [0.001141, 4.118541, 8.262638], [0.001141, 6.188953, 10.313768], [2.057353, 4.116163, 10.322464], [2.061377, 6.188953, 8.256643], [0.001141, 8.244491, 0.005775], [0.001141, 10.351682, 2.029497], [2.057353, 8.261743, 2.061986], [2.024863, 10.351682, 0.005775], [0.001141, 8.259366, 4.121813], [0.001141, 10.310496, 6.192225], [2.061377, 8.253371, 6.192225], [2.057353, 10.319192, 4.119435], [0.001141, 8.259366, 8.262638], [0.001141, 10.351682, 10.354954], [2.057353, 8.261743, 10.322464], [2.057353, 10.319192, 8.265015], [4.132054, 0.002503, 0.005775], [4.114802, 2.058715, 2.061986], [6.187591, 0.002503, 2.070682], [6.187591, 2.06741, 0.005775], [4.117179, 0.002503, 4.121813], [4.123174, 2.062738, 6.192225], [6.187591, 0.002503, 6.192225], [6.187591, 2.062738, 4.127808], [4.117179, 0.002503, 8.262638], [4.114802, 2.058715, 10.322464], [6.187591, 0.002503, 10.313768], [6.187591, 2.062738, 8.256643], [4.117179, 4.118541, 0.005775], [4.123174, 6.188953, 2.06601], [6.187591, 4.124536, 2.06601], [6.187591, 6.188953, 0.005775], [4.122305, 4.123666, 4.126938], [4.123981, 6.188953, 6.192225], [6.187591, 4.125343, 6.192225], [6.187591, 6.188953, 4.128614], [4.122305, 4.123666, 8.257512], [4.123174, 6.188953, 10.31844], [6.187591, 4.124536, 10.31844], [6.187591, 6.188953, 8.255836], [4.117179, 8.259366, 0.005775], [4.114802, 10.319192, 2.061986], [6.187591, 8.253371, 2.06601], [6.187591, 10.310496, 0.005775], [4.122305, 8.25424, 4.126938], [4.123174, 10.315168, 6.192225], [6.187591, 8.252564, 6.192225], [6.187591, 10.315168, 4.127808], [4.122305, 8.25424, 8.257512], [4.114802, 10.319192, 10.322464], [6.187591, 8.253371, 10.31844], [6.187591, 10.315168, 8.256643], [8.243129, 0.002503, 0.005775], [8.260381, 2.058715, 2.061986], [10.35032, 0.002503, 2.029497], [10.35032, 2.026225, 0.005775], [8.258004, 0.002503, 4.121813], [8.252009, 2.062738, 6.192225], [10.309135, 0.002503, 6.192225], [10.31783, 2.058715, 4.119435], [8.258004, 0.002503, 8.262638], [8.260381, 2.058715, 10.322464], [10.35032, 0.002503, 10.354954], [10.31783, 2.058715, 8.265015], [8.258004, 4.118541, 0.005775], [8.252009, 6.188953, 2.06601], [10.31783, 4.116163, 2.061986], [10.309135, 6.188953, 0.005775], [8.252878, 4.123666, 4.126938], [8.251202, 6.188953, 6.192225], [10.313806, 4.124536, 6.192225], [10.313806, 6.188953, 4.127808], [8.252878, 4.123666, 8.257512], [8.252009, 6.188953, 10.31844], [10.31783, 4.116163, 10.322464], [10.313806, 6.188953, 8.256643], [8.258004, 8.259366, 0.005775], [8.260381, 10.319192, 2.061986], [10.31783, 8.261743, 2.061986], [10.35032, 10.351682, 0.005775], [8.252878, 8.25424, 4.126938], [8.252009, 10.315168, 6.192225], [10.313806, 8.253371, 6.192225], [10.31783, 10.319192, 4.119435], [8.252878, 8.25424, 8.257512], [8.260381, 10.319192, 10.322464], [10.31783, 8.261743, 10.322464], [10.31783, 10.319192, 8.265015]]}, "relaxed_by_dft_angstrom": {"symbols": ["Cu", "Au", "Au", "Au", "Au", "Au", "Au", "Au", "Au", "Au", "Au", "Au", "Au", "Au", "Au", "Au", "Au", "Au", "Au", "Au", "Au", "Au", "Au", "Au", "Au", "Au", "Au", "Au", "Au", "Au", "Au", "Au", "Au", "Au", "Au", "Au", "Au", "Au", "Au", "Au", "Au", "Au", "Au", "Au", "Au", "Au", "Au", "Au", "Au", "Au", "Au", "Au", "Au", "Au", "Au", "Au", "Au", "Au", "Au", "Au", "Au", "Au", "Au", "Au", "Au", "Au", "Au", "Au", "Au", "Au", "Au", "Au", "Au", "Au", "Au", "Au", "Au", "Au", "Au", "Au", "Au", "Au", "Au", "Au", "Au", "Au", "Au", "Au", "Au", "Au", "Au", "Au", "Au", "Au", "Au", "Au", "Au", "Au", "Au", "Au", "Au", "Au", "Au", "Au", "Au", "Au", "Au", "Au"], "cell": [[12.3729, 0.0, 0.0], [0.0, 12.3729, 0.0], [0.0, 0.0, 12.3729]], "positions": [[0.001141, 0.002503, 0.005775], [0.001141, 2.026225, 2.029497], [2.024863, 0.002503, 2.029497], [2.024863, 2.026225, 0.005775], [0.001141, 0.002503, 4.136688], [0.001141, 2.06741, 6.192225], [2.066048, 0.002503, 6.192225], [2.057353, 2.058715, 4.119435], [0.001141, 0.002503, 8.247763], [0.001141, 2.026225, 10.354954], [2.024863, 0.002503, 10.354954], [2.057353, 2.058715, 8.265015], [0.001141, 4.133416, 0.005775], [0.001141, 6.188953, 2.070682], [2.057353, 4.116163, 2.061986], [2.066048, 6.188953, 0.005775], [0.001141, 4.118541, 4.121813], [0.001141, 6.188953, 6.192225], [2.061377, 4.124536, 6.192225], [2.061377, 6.188953, 4.127808], [0.001141, 4.118541, 8.262638], [0.001141, 6.188953, 10.313768], [2.057353, 4.116163, 10.322464], [2.061377, 6.188953, 8.256643], [0.001141, 8.244491, 0.005775], [0.001141, 10.351682, 2.029497], [2.057353, 8.261743, 2.061986], [2.024863, 10.351682, 0.005775], [0.001141, 8.259366, 4.121813], [0.001141, 10.310496, 6.192225], [2.061377, 8.253371, 6.192225], [2.057353, 10.319192, 4.119435], [0.001141, 8.259366, 8.262638], [0.001141, 10.351682, 10.354954], [2.057353, 8.261743, 10.322464], [2.057353, 10.319192, 8.265015], [4.132054, 0.002503, 0.005775], [4.114802, 2.058715, 2.061986], [6.187591, 0.002503, 2.070682], [6.187591, 2.06741, 0.005775], [4.117179, 0.002503, 4.121813], [4.123174, 2.062738, 6.192225], [6.187591, 0.002503, 6.192225], [6.187591, 2.062738, 4.127808], [4.117179, 0.002503, 8.262638], [4.114802, 2.058715, 10.322464], [6.187591, 0.002503, 10.313768], [6.187591, 2.062738, 8.256643], [4.117179, 4.118541, 0.005775], [4.123174, 6.188953, 2.06601], [6.187591, 4.124536, 2.06601], [6.187591, 6.188953, 0.005775], [4.122305, 4.123666, 4.126938], [4.123981, 6.188953, 6.192225], [6.187591, 4.125343, 6.192225], [6.187591, 6.188953, 4.128614], [4.122305, 4.123666, 8.257512], [4.123174, 6.188953, 10.31844], [6.187591, 4.124536, 10.31844], [6.187591, 6.188953, 8.255836], [4.117179, 8.259366, 0.005775], [4.114802, 10.319192, 2.061986], [6.187591, 8.253371, 2.06601], [6.187591, 10.310496, 0.005775], [4.122305, 8.25424, 4.126938], [4.123174, 10.315168, 6.192225], [6.187591, 8.252564, 6.192225], [6.187591, 10.315168, 4.127808], [4.122305, 8.25424, 8.257512], [4.114802, 10.319192, 10.322464], [6.187591, 8.253371, 10.31844], [6.187591, 10.315168, 8.256643], [8.243129, 0.002503, 0.005775], [8.260381, 2.058715, 2.061986], [10.35032, 0.002503, 2.029497], [10.35032, 2.026225, 0.005775], [8.258004, 0.002503, 4.121813], [8.252009, 2.062738, 6.192225], [10.309134, 0.002503, 6.192225], [10.31783, 2.058715, 4.119435], [8.258004, 0.002503, 8.262638], [8.260381, 2.058715, 10.322464], [10.35032, 0.002503, 10.354954], [10.31783, 2.058715, 8.265015], [8.258004, 4.118541, 0.005775], [8.252009, 6.188953, 2.06601], [10.31783, 4.116163, 2.061986], [10.309134, 6.188953, 0.005775], [8.252878, 4.123666, 4.126938], [8.251202, 6.188953, 6.192225], [10.313806, 4.124536, 6.192225], [10.313806, 6.188953, 4.127808], [8.252878, 4.123666, 8.257512], [8.252009, 6.188953, 10.31844], [10.31783, 4.116163, 10.322464], [10.313806, 6.188953, 8.256643], [8.258004, 8.259366, 0.005775], [8.260381, 10.319192, 2.061986], [10.31783, 8.261743, 2.061986], [10.35032, 10.351682, 0.005775], [8.252878, 8.25424, 4.126938], [8.252009, 10.315168, 6.192225], [10.313806, 8.253371, 6.192225], [10.31783, 10.319192, 4.119435], [8.252878, 8.25424, 8.257512], [8.260381, 10.319192, 10.322464], [10.31783, 8.261743, 10.322464], [10.31783, 10.319192, 8.265015]]}}, {"cell": "clean Σ9(221) tilt boundary", "k_mesh": [4, 4, 2], "energy_eV": -1263693.6479817806, "stress_GPa": [[1.8215, -0.0, -0.0], [-0.0, 0.8446, -0.0224], [-0.0, -0.0224, 0.1522]], "total_site_moment_bohr_magnetons": 0.0, "start_made_by": "relaxation in the learned potential PET-OMat", "start_angstrom": {"symbols": ["Au", "Au", "Au", "Au", "Au", "Au", "Au", "Au", "Au", "Au", "Au", "Au", "Au", "Au", "Au", "Au", "Au", "Au", "Au", "Au", "Au", "Au", "Au", "Au", "Au", "Au", "Au", "Au", "Au", "Au", "Au", "Au", "Au", "Au", "Au", "Au", "Au", "Au", "Au", "Au", "Au", "Au", "Au", "Au", "Au", "Au", "Au", "Au", "Au", "Au", "Au", "Au", "Au", "Au", "Au", "Au", "Au", "Au", "Au", "Au", "Au", "Au", "Au", "Au", "Au", "Au", "Au", "Au", "Au", "Au", "Au", "Au", "Au", "Au", "Au", "Au", "Au", "Au", "Au", "Au", "Au", "Au", "Au", "Au", "Au", "Au", "Au", "Au", "Au", "Au", "Au", "Au", "Au", "Au", "Au", "Au"], "cell": [[8.748961, -0.0, -0.0], [-0.0, 8.748961, -0.0], [-0.0, 0.874896, 22.723757]], "positions": [[0.733412, 8.960013, 17.651786], [2.191572, 2.654693, 18.190773], [0.733412, 5.008933, 18.8799], [2.191572, 7.443583, 19.701152], [0.733412, 1.157521, 20.371398], [2.191572, 3.588873, 20.951993], [0.733412, 5.997183, 21.730097], [2.191572, 8.419217, 22.417087], [0.733412, 1.274692, 0.333305], [2.191572, 3.696726, 1.020296], [0.733412, 6.105035, 1.798399], [2.191572, 8.536388, 2.378995], [0.733412, 2.250326, 3.049241], [2.191572, 4.684976, 3.870492], [0.733412, 7.039216, 4.559619], [2.191572, 0.733896, 5.098607], [2.191572, 6.579051, 16.989356], [0.733412, 2.227644, 15.759791], [2.191572, 4.598527, 15.063931], [0.733412, 7.06246, 14.569688], [2.191572, 0.665099, 13.858661], [0.733412, 3.07793, 13.030464], [2.191572, 5.591557, 12.386317], [0.733412, 8.031318, 11.790418], [2.191572, 1.662591, 10.959975], [0.733412, 4.102352, 10.364076], [2.191572, 6.615979, 9.719929], [0.733412, 9.02881, 8.891731], [2.191572, 2.631449, 8.180705], [0.733412, 5.095382, 7.686462], [2.191572, 7.466265, 6.990602], [0.733412, 3.114858, 5.761037], [3.649732, 8.960013, 17.651786], [5.107893, 2.654693, 18.190773], [3.649732, 5.008933, 18.8799], [5.107893, 7.443583, 19.701152], [3.649732, 1.157521, 20.371398], [5.107893, 3.588873, 20.951993], [3.649732, 5.997183, 21.730097], [5.107893, 8.419217, 22.417087], [3.649732, 1.274692, 0.333305], [5.107893, 3.696726, 1.020296], [3.649732, 6.105035, 1.798399], [5.107893, 8.536388, 2.378995], [3.649732, 2.250326, 3.049241], [5.107893, 4.684976, 3.870492], [3.649732, 7.039216, 4.559619], [5.107893, 0.733896, 5.098607], [5.107893, 6.579051, 16.989356], [3.649732, 2.227644, 15.759791], [5.107893, 4.598527, 15.063931], [3.649732, 7.06246, 14.569688], [5.107893, 0.665099, 13.858661], [3.649732, 3.07793, 13.030464], [5.107893, 5.591557, 12.386317], [3.649732, 8.031318, 11.790418], [5.107893, 1.662591, 10.959975], [3.649732, 4.102352, 10.364076], [5.107893, 6.615979, 9.719929], [3.649732, 9.02881, 8.891731], [5.107893, 2.631449, 8.180705], [3.649732, 5.095382, 7.686462], [5.107893, 7.466265, 6.990602], [3.649732, 3.114858, 5.761037], [6.566053, 8.960013, 17.651786], [8.024213, 2.654693, 18.190773], [6.566053, 5.008933, 18.8799], [8.024213, 7.443583, 19.701152], [6.566053, 1.157521, 20.371398], [8.024213, 3.588873, 20.951993], [6.566053, 5.997183, 21.730097], [8.024213, 8.419217, 22.417087], [6.566053, 1.274692, 0.333305], [8.024213, 3.696726, 1.020296], [6.566053, 6.105035, 1.798399], [8.024213, 8.536388, 2.378995], [6.566053, 2.250326, 3.049241], [8.024213, 4.684976, 3.870492], [6.566053, 7.039216, 4.559619], [8.024213, 0.733896, 5.098607], [8.024213, 6.579051, 16.989356], [6.566053, 2.227644, 15.759791], [8.024213, 4.598527, 15.063931], [6.566053, 7.06246, 14.569688], [8.024213, 0.665099, 13.858661], [6.566053, 3.07793, 13.030464], [8.024213, 5.591557, 12.386317], [6.566053, 8.031318, 11.790418], [8.024213, 1.662591, 10.959975], [6.566053, 4.102352, 10.364076], [8.024213, 6.615979, 9.719929], [6.566053, 9.02881, 8.891731], [8.024213, 2.631449, 8.180705], [6.566053, 5.095382, 7.686462], [8.024213, 7.466265, 6.990602], [6.566053, 3.114858, 5.761037]]}, "relaxed_by_dft_angstrom": {"symbols": ["Au", "Au", "Au", "Au", "Au", "Au", "Au", "Au", "Au", "Au", "Au", "Au", "Au", "Au", "Au", "Au", "Au", "Au", "Au", "Au", "Au", "Au", "Au", "Au", "Au", "Au", "Au", "Au", "Au", "Au", "Au", "Au", "Au", "Au", "Au", "Au", "Au", "Au", "Au", "Au", "Au", "Au", "Au", "Au", "Au", "Au", "Au", "Au", "Au", "Au", "Au", "Au", "Au", "Au", "Au", "Au", "Au", "Au", "Au", "Au", "Au", "Au", "Au", "Au", "Au", "Au", "Au", "Au", "Au", "Au", "Au", "Au", "Au", "Au", "Au", "Au", "Au", "Au", "Au", "Au", "Au", "Au", "Au", "Au", "Au", "Au", "Au", "Au", "Au", "Au", "Au", "Au", "Au", "Au", "Au", "Au"], "cell": [[8.748961, 0.0, 0.0], [0.0, 8.748961, 0.0], [0.0, 0.874896, 22.723757]], "positions": [[0.733412, 8.955521, 17.629233], [2.191572, 2.656861, 18.177018], [0.733412, 5.007063, 18.882518], [2.191572, 7.455437, 19.694462], [0.733412, 1.166417, 20.348328], [2.191572, 3.591299, 20.96301], [0.733412, 6.002419, 21.722182], [2.191572, 8.431066, 22.413244], [0.733412, 1.262843, 0.337149], [2.191572, 3.69149, 1.02821], [0.733412, 6.10261, 1.787383], [2.191572, 8.527492, 2.402065], [0.733412, 2.238472, 3.055931], [2.191572, 4.686846, 3.867875], [0.733412, 7.037048, 4.573375], [2.191572, 0.738388, 5.12116], [2.191572, 6.568374, 16.993431], [0.733412, 2.22723, 15.748321], [2.191572, 4.59751, 15.075037], [0.733412, 7.068918, 14.577137], [2.191572, 0.666951, 13.856788], [0.733412, 3.088457, 13.025806], [2.191572, 5.590352, 12.39871], [0.733412, 8.030089, 11.785881], [2.191572, 1.66382, 10.964511], [0.733412, 4.103557, 10.351683], [2.191572, 6.605452, 9.724587], [0.733412, 9.026958, 8.893605], [2.191572, 2.624991, 8.173255], [0.733412, 5.096399, 7.675355], [2.191572, 7.466679, 7.002071], [0.733412, 3.125535, 5.756962], [3.649732, 8.955521, 17.629233], [5.107893, 2.656861, 18.177018], [3.649732, 5.007063, 18.882518], [5.107893, 7.455437, 19.694462], [3.649732, 1.166417, 20.348328], [5.107893, 3.591299, 20.96301], [3.649732, 6.002419, 21.722182], [5.107893, 8.431066, 22.413244], [3.649732, 1.262843, 0.337149], [5.107893, 3.69149, 1.02821], [3.649732, 6.10261, 1.787383], [5.107893, 8.527492, 2.402065], [3.649732, 2.238472, 3.055931], [5.107893, 4.686846, 3.867875], [3.649732, 7.037048, 4.573375], [5.107893, 0.738388, 5.12116], [5.107893, 6.568374, 16.993431], [3.649732, 2.22723, 15.748321], [5.107893, 4.59751, 15.075037], [3.649732, 7.068918, 14.577137], [5.107893, 0.666951, 13.856788], [3.649732, 3.088457, 13.025806], [5.107893, 5.590352, 12.39871], [3.649732, 8.030089, 11.785881], [5.107893, 1.66382, 10.964511], [3.649732, 4.103557, 10.351683], [5.107893, 6.605452, 9.724587], [3.649732, 9.026958, 8.893605], [5.107893, 2.624991, 8.173255], [3.649732, 5.096399, 7.675355], [5.107893, 7.466679, 7.002071], [3.649732, 3.125535, 5.756962], [6.566053, 8.955521, 17.629233], [8.024213, 2.656861, 18.177018], [6.566053, 5.007063, 18.882518], [8.024213, 7.455437, 19.694462], [6.566053, 1.166417, 20.348328], [8.024213, 3.591299, 20.96301], [6.566053, 6.002419, 21.722182], [8.024213, 8.431066, 22.413244], [6.566053, 1.262843, 0.337149], [8.024213, 3.69149, 1.02821], [6.566053, 6.10261, 1.787383], [8.024213, 8.527492, 2.402065], [6.566053, 2.238472, 3.055931], [8.024213, 4.686846, 3.867875], [6.566053, 7.037048, 4.573375], [8.024213, 0.738388, 5.12116], [8.024213, 6.568374, 16.993431], [6.566053, 2.22723, 15.748321], [8.024213, 4.59751, 15.075037], [6.566053, 7.068918, 14.577137], [8.024213, 0.666951, 13.856788], [6.566053, 3.088457, 13.025806], [8.024213, 5.590352, 12.39871], [6.566053, 8.030089, 11.785881], [8.024213, 1.66382, 10.964511], [6.566053, 4.103557, 10.351683], [8.024213, 6.605452, 9.724587], [6.566053, 9.026958, 8.893605], [8.024213, 2.624991, 8.173255], [6.566053, 5.096399, 7.675355], [8.024213, 7.466679, 7.002071], [6.566053, 3.125535, 5.756962]]}}, {"cell": "Σ9(221) tilt boundary with one Cu", "site": "in place of one Au, 0.0 Å from site 10, with like sites only 2.92 Å apart, 12 neighbours at 2.77–3.00 Å and the next at 4.06", "energy_from_the_grain_eV": -0.011, "k_mesh": [4, 4, 2], "energy_eV": -1257161.382726108, "stress_GPa": [[2.2102, -0.0, -0.0], [-0.0, 1.2145, -0.0564], [-0.0, -0.0564, 0.5283]], "total_site_moment_bohr_magnetons": 0.0, "start_made_by": "relaxation in the learned potential PET-OMat", "start_angstrom": {"symbols": ["Au", "Au", "Au", "Au", "Au", "Au", "Au", "Au", "Au", "Au", "Au", "Au", "Au", "Au", "Au", "Au", "Au", "Au", "Au", "Au", "Au", "Au", "Au", "Au", "Au", "Au", "Au", "Au", "Au", "Au", "Au", "Au", "Au", "Au", "Au", "Au", "Au", "Au", "Au", "Au", "Au", "Au", "Au", "Au", "Au", "Au", "Au", "Au", "Au", "Au", "Au", "Au", "Au", "Au", "Au", "Au", "Au", "Au", "Au", "Au", "Au", "Au", "Au", "Au", "Au", "Au", "Au", "Au", "Au", "Au", "Au", "Au", "Au", "Au", "Au", "Au", "Au", "Au", "Au", "Au", "Au", "Au", "Au", "Au", "Au", "Au", "Cu", "Au", "Au", "Au", "Au", "Au", "Au", "Au", "Au", "Au"], "cell": [[8.748961, 0.0, 0.0], [0.0, 8.748961, 0.0], [0.0, 0.874896, 22.723757]], "positions": [[0.731067, 8.966613, 17.621706], [2.191887, 2.668544, 18.168419], [0.733593, 5.017844, 18.870685], [2.190538, 7.462259, 19.692444], [0.734276, 1.17035, 20.349799], [2.191339, 3.599093, 20.958683], [0.733369, 6.007828, 21.721725], [2.192718, 8.433954, 22.417273], [0.734089, 1.26731, 0.341122], [2.192037, 3.695028, 1.031113], [0.73396, 6.105216, 1.79429], [2.192542, 8.532199, 2.408527], [0.734356, 2.24317, 3.067629], [2.192202, 4.688912, 3.880144], [0.733943, 7.040802, 4.583357], [2.192645, 0.741009, 5.131459], [2.189717, 6.590166, 16.9818], [0.726226, 2.245831, 15.741288], [2.197313, 4.599409, 15.087235], [0.724439, 7.058218, 14.539196], [2.186996, 0.669504, 13.845996], [0.722887, 3.115756, 13.021624], [2.144033, 5.589565, 12.414242], [0.707985, 7.985579, 11.804915], [2.185308, 1.669307, 10.979613], [0.706611, 4.136627, 10.399473], [2.195247, 6.607966, 9.738294], [0.731797, 9.018186, 8.914433], [2.189776, 2.62623, 8.200603], [0.733765, 5.094405, 7.701062], [2.192272, 7.466729, 7.015122], [0.734304, 3.128014, 5.776688], [3.650677, 8.966653, 17.63528], [5.109466, 2.668544, 18.168419], [3.650677, 5.018747, 18.874665], [5.110815, 7.462259, 19.692444], [3.650677, 1.175122, 20.351927], [5.110014, 3.599093, 20.958683], [3.650677, 6.006939, 21.721752], [5.108635, 8.433954, 22.417273], [3.650677, 1.269076, 0.341357], [5.109316, 3.695028, 1.031113], [3.650677, 6.104249, 1.794701], [5.108811, 8.532199, 2.408527], [3.650677, 2.244599, 3.066276], [5.109151, 4.688912, 3.880144], [3.650677, 7.040308, 4.583217], [5.108708, 0.741009, 5.131459], [5.111636, 6.590166, 16.9818], [3.650677, 2.219841, 15.738708], [5.10404, 4.599409, 15.087235], [3.650677, 7.063944, 14.562953], [5.114357, 0.669504, 13.845996], [3.650677, 3.098044, 13.028874], [5.15732, 5.589565, 12.414242], [3.650677, 8.021339, 11.796327], [5.116045, 1.669307, 10.979613], [3.650677, 4.119394, 10.379391], [5.106107, 6.607966, 9.738294], [3.650677, 9.029511, 8.91698], [5.111578, 2.62623, 8.200603], [3.650677, 5.092984, 7.697774], [5.109082, 7.466729, 7.015122], [3.650677, 3.12661, 5.775818], [6.570286, 8.966613, 17.621706], [8.025157, 2.662545, 18.179215], [6.56776, 5.017844, 18.870685], [8.025157, 7.457764, 19.680187], [6.567077, 1.17035, 20.349799], [8.025157, 3.598832, 20.960801], [6.567984, 6.007828, 21.721725], [8.025157, 8.433346, 22.414127], [6.567264, 1.26731, 0.341122], [8.025157, 3.694167, 1.032538], [6.567393, 6.105216, 1.79429], [8.025157, 8.532396, 2.409811], [6.566998, 2.24317, 3.067629], [8.025157, 4.688522, 3.879598], [6.56741, 7.040802, 4.583357], [8.025157, 0.74041, 5.135695], [8.025157, 6.566035, 16.96417], [6.575127, 2.245831, 15.741288], [8.025157, 4.638899, 14.964615], [6.576914, 7.058218, 14.539196], [8.025157, 0.679628, 13.857063], [6.578466, 3.115756, 13.021624], [8.025157, 5.589064, 12.367559], [6.593368, 7.985579, 11.804915], [8.025157, 1.651347, 10.977367], [6.594742, 4.136627, 10.399473], [8.025157, 6.581097, 9.778047], [6.569556, 9.018186, 8.914433], [8.025157, 2.625842, 8.200334], [6.567588, 5.094405, 7.701062], [8.025157, 7.461179, 7.020579], [6.567049, 3.128014, 5.776688]]}, "relaxed_by_dft_angstrom": {"symbols": ["Au", "Au", "Au", "Au", "Au", "Au", "Au", "Au", "Au", "Au", "Au", "Au", "Au", "Au", "Au", "Au", "Au", "Au", "Au", "Au", "Au", "Au", "Au", "Au", "Au", "Au", "Au", "Au", "Au", "Au", "Au", "Au", "Au", "Au", "Au", "Au", "Au", "Au", "Au", "Au", "Au", "Au", "Au", "Au", "Au", "Au", "Au", "Au", "Au", "Au", "Au", "Au", "Au", "Au", "Au", "Au", "Au", "Au", "Au", "Au", "Au", "Au", "Au", "Au", "Au", "Au", "Au", "Au", "Au", "Au", "Au", "Au", "Au", "Au", "Au", "Au", "Au", "Au", "Au", "Au", "Au", "Au", "Au", "Au", "Au", "Au", "Cu", "Au", "Au", "Au", "Au", "Au", "Au", "Au", "Au", "Au"], "cell": [[8.748961, 0.0, 0.0], [0.0, 8.748961, 0.0], [0.0, 0.874896, 22.723757]], "positions": [[0.731067, 8.966613, 17.621706], [2.191887, 2.668544, 18.168419], [0.733593, 5.017844, 18.870685], [2.190538, 7.462259, 19.692444], [0.734276, 1.17035, 20.349799], [2.191339, 3.599093, 20.958683], [0.733369, 6.007828, 21.721725], [2.192718, 8.433954, 22.417273], [0.734089, 1.26731, 0.341122], [2.192037, 3.695028, 1.031113], [0.73396, 6.105216, 1.79429], [2.192542, 8.532199, 2.408527], [0.734356, 2.24317, 3.067629], [2.192202, 4.688912, 3.880144], [0.733943, 7.040802, 4.583357], [2.192645, 0.741009, 5.131459], [2.189717, 6.590166, 16.9818], [0.726226, 2.245831, 15.741288], [2.197313, 4.599409, 15.087235], [0.724439, 7.058218, 14.539196], [2.186996, 0.669504, 13.845996], [0.722887, 3.115756, 13.021624], [2.144033, 5.589565, 12.414242], [0.707985, 7.985579, 11.804915], [2.185308, 1.669307, 10.979613], [0.706611, 4.136627, 10.399473], [2.195247, 6.607966, 9.738294], [0.731797, 9.018186, 8.914433], [2.189776, 2.62623, 8.200603], [0.733765, 5.094405, 7.701062], [2.192272, 7.466729, 7.015122], [0.734304, 3.128014, 5.776688], [3.650677, 8.966653, 17.63528], [5.109466, 2.668544, 18.168419], [3.650677, 5.018747, 18.874665], [5.110815, 7.462259, 19.692444], [3.650677, 1.175122, 20.351927], [5.110014, 3.599093, 20.958683], [3.650677, 6.006939, 21.721752], [5.108635, 8.433954, 22.417273], [3.650677, 1.269076, 0.341357], [5.109316, 3.695028, 1.031113], [3.650677, 6.104249, 1.794701], [5.108811, 8.532199, 2.408527], [3.650677, 2.244599, 3.066276], [5.109151, 4.688912, 3.880144], [3.650677, 7.040308, 4.583217], [5.108708, 0.741009, 5.131459], [5.111636, 6.590166, 16.9818], [3.650677, 2.219841, 15.738708], [5.10404, 4.599409, 15.087235], [3.650677, 7.063944, 14.562953], [5.114357, 0.669504, 13.845996], [3.650677, 3.098044, 13.028874], [5.15732, 5.589565, 12.414242], [3.650677, 8.021339, 11.796327], [5.116045, 1.669307, 10.979613], [3.650677, 4.119394, 10.379391], [5.106107, 6.607966, 9.738294], [3.650677, 9.029511, 8.91698], [5.111578, 2.62623, 8.200603], [3.650677, 5.092984, 7.697774], [5.109082, 7.466729, 7.015122], [3.650677, 3.12661, 5.775818], [6.570286, 8.966613, 17.621706], [8.025157, 2.662545, 18.179215], [6.56776, 5.017844, 18.870685], [8.025157, 7.457764, 19.680187], [6.567077, 1.17035, 20.349799], [8.025157, 3.598832, 20.960801], [6.567984, 6.007828, 21.721725], [8.025157, 8.433346, 22.414127], [6.567264, 1.26731, 0.341122], [8.025157, 3.694167, 1.032538], [6.567393, 6.105216, 1.79429], [8.025157, 8.532396, 2.409811], [6.566998, 2.24317, 3.067629], [8.025157, 4.688522, 3.879598], [6.56741, 7.040802, 4.583357], [8.025157, 0.74041, 5.135695], [8.025157, 6.566035, 16.96417], [6.575127, 2.245831, 15.741288], [8.025157, 4.638899, 14.964615], [6.576914, 7.058218, 14.539196], [8.025157, 0.679628, 13.857063], [6.578466, 3.115756, 13.021624], [8.025157, 5.589064, 12.367559], [6.593368, 7.985579, 11.804915], [8.025157, 1.651347, 10.977367], [6.594742, 4.136627, 10.399473], [8.025157, 6.581097, 9.778047], [6.569556, 9.018186, 8.914433], [8.025157, 2.625842, 8.200334], [6.567588, 5.094405, 7.701062], [8.025157, 7.461179, 7.020579], [6.567049, 3.128014, 5.776688]]}}, {"cell": "Σ9(221) tilt boundary with one Cu", "site": "in place of one Au, 0.1 Å from site 1, with like sites only 2.92 Å apart, 10 neighbours at 2.62–2.91 Å and the next at 4.02", "energy_from_the_grain_eV": 0.012, "k_mesh": [4, 4, 2], "energy_eV": -1257161.3478343834, "stress_GPa": [[2.3267, -0.0, -0.0], [-0.0, 1.4091, 0.0531], [-0.0, 0.0531, 0.8269]], "total_site_moment_bohr_magnetons": 0.0, "start_made_by": "relaxation in the learned potential PET-OMat", "start_angstrom": {"symbols": ["Au", "Au", "Au", "Au", "Au", "Au", "Au", "Au", "Au", "Au", "Au", "Au", "Au", "Au", "Au", "Au", "Cu", "Au", "Au", "Au", "Au", "Au", "Au", "Au", "Au", "Au", "Au", "Au", "Au", "Au", "Au", "Au", "Au", "Au", "Au", "Au", "Au", "Au", "Au", "Au", "Au", "Au", "Au", "Au", "Au", "Au", "Au", "Au", "Au", "Au", "Au", "Au", "Au", "Au", "Au", "Au", "Au", "Au", "Au", "Au", "Au", "Au", "Au", "Au", "Au", "Au", "Au", "Au", "Au", "Au", "Au", "Au", "Au", "Au", "Au", "Au", "Au", "Au", "Au", "Au", "Au", "Au", "Au", "Au", "Au", "Au", "Au", "Au", "Au", "Au", "Au", "Au", "Au", "Au", "Au", "Au"], "cell": [[8.748961, 0.0, 0.0], [0.0, 8.748961, 0.0], [0.0, 0.874896, 22.723757]], "positions": [[0.762817, 8.877563, 17.52166], [2.192516, 2.58058, 18.175553], [0.772642, 4.982752, 18.805432], [2.192516, 7.411155, 19.61211], [0.739086, 1.1258, 20.298867], [2.192516, 3.569964, 20.93524], [0.740145, 5.986225, 21.691633], [2.192516, 8.413475, 22.378445], [0.736758, 1.247718, 0.312262], [2.192516, 3.68138, 1.008541], [0.736874, 6.098535, 1.774395], [2.192516, 8.527055, 2.386863], [0.736069, 2.238498, 3.051425], [2.192516, 4.685634, 3.859916], [0.736422, 7.038269, 4.574264], [2.192516, 0.740924, 5.11856], [2.192516, 6.589796, 17.058082], [0.732486, 2.270034, 15.751574], [2.192516, 4.697896, 15.242048], [0.769166, 7.155933, 14.737431], [2.192516, 0.720108, 13.856187], [0.744767, 3.142864, 13.049692], [2.192516, 5.633752, 12.503821], [0.737824, 8.042531, 11.828214], [2.192516, 1.685966, 10.986552], [0.73922, 4.14046, 10.387763], [2.192516, 6.6203, 9.764994], [0.736933, 9.038088, 8.9083], [2.192516, 2.642158, 8.199531], [0.735162, 5.104098, 7.698048], [2.192516, 7.472654, 7.014827], [0.736811, 3.133138, 5.767149], [3.622216, 8.877563, 17.52166], [5.102066, 2.614592, 18.185346], [3.612391, 4.982752, 18.805432], [5.105763, 7.441081, 19.686942], [3.645947, 1.1258, 20.298867], [5.097141, 3.575123, 20.950982], [3.644887, 5.986225, 21.691633], [5.103531, 8.420636, 22.397813], [3.648275, 1.247718, 0.312262], [5.104517, 3.681534, 1.016106], [3.648159, 6.098535, 1.774395], [5.105945, 8.52325, 2.394424], [3.648964, 2.238498, 3.051425], [5.107839, 4.686652, 3.863334], [3.64861, 7.038269, 4.574264], [5.108283, 0.742821, 5.117006], [5.098738, 6.526062, 17.028369], [3.652547, 2.270034, 15.751574], [5.102471, 4.62466, 15.070686], [3.615867, 7.155933, 14.737431], [5.106392, 0.692631, 13.867189], [3.640266, 3.142864, 13.049692], [5.104882, 5.635154, 12.429695], [3.647209, 8.042531, 11.828214], [5.105073, 1.683822, 10.977106], [3.645812, 4.14046, 10.387763], [5.1075, 6.626574, 9.742851], [3.6481, 9.038088, 8.9083], [5.107406, 2.636425, 8.188011], [3.649871, 5.104098, 7.698048], [5.106329, 7.472449, 7.007637], [3.648222, 3.133138, 5.767149], [6.566997, 8.933898, 17.60485], [8.031928, 2.614592, 18.185346], [6.566997, 4.976467, 18.897667], [8.02823, 7.441081, 19.686942], [6.566997, 1.153298, 20.334562], [8.036852, 3.575123, 20.950982], [6.566997, 5.987531, 21.717226], [8.030463, 8.420636, 22.397813], [6.566997, 1.249144, 0.33047], [8.029477, 3.681534, 1.016106], [6.566997, 6.097512, 1.779259], [8.028049, 8.52325, 2.394424], [6.566997, 2.239445, 3.052059], [8.026155, 4.686652, 3.863334], [6.566997, 7.038644, 4.573997], [8.025711, 0.742821, 5.117006], [8.035255, 6.526062, 17.028369], [6.566997, 2.247391, 15.758113], [8.031523, 4.62466, 15.070686], [6.566997, 7.098704, 14.616449], [8.027602, 0.692631, 13.867189], [6.566997, 3.115416, 13.032195], [8.029112, 5.635154, 12.429695], [6.566997, 8.056045, 11.806094], [8.028921, 1.683822, 10.977106], [6.566997, 4.127797, 10.368492], [8.026494, 6.626574, 9.742851], [6.566997, 9.038544, 8.897824], [8.026588, 2.636425, 8.188011], [6.566997, 5.104908, 7.689336], [8.027665, 7.472449, 7.007637], [6.566997, 3.132191, 5.76455]]}, "relaxed_by_dft_angstrom": {"symbols": ["Au", "Au", "Au", "Au", "Au", "Au", "Au", "Au", "Au", "Au", "Au", "Au", "Au", "Au", "Au", "Au", "Cu", "Au", "Au", "Au", "Au", "Au", "Au", "Au", "Au", "Au", "Au", "Au", "Au", "Au", "Au", "Au", "Au", "Au", "Au", "Au", "Au", "Au", "Au", "Au", "Au", "Au", "Au", "Au", "Au", "Au", "Au", "Au", "Au", "Au", "Au", "Au", "Au", "Au", "Au", "Au", "Au", "Au", "Au", "Au", "Au", "Au", "Au", "Au", "Au", "Au", "Au", "Au", "Au", "Au", "Au", "Au", "Au", "Au", "Au", "Au", "Au", "Au", "Au", "Au", "Au", "Au", "Au", "Au", "Au", "Au", "Au", "Au", "Au", "Au", "Au", "Au", "Au", "Au", "Au", "Au"], "cell": [[8.748961, 0.0, 0.0], [0.0, 8.748961, 0.0], [0.0, 0.874896, 22.723757]], "positions": [[0.762817, 8.877563, 17.52166], [2.192516, 2.58058, 18.175553], [0.772642, 4.982752, 18.805432], [2.192516, 7.411155, 19.61211], [0.739086, 1.1258, 20.298867], [2.192516, 3.569964, 20.93524], [0.740145, 5.986225, 21.691633], [2.192516, 8.413475, 22.378445], [0.736758, 1.247718, 0.312262], [2.192516, 3.68138, 1.008541], [0.736874, 6.098535, 1.774395], [2.192516, 8.527055, 2.386863], [0.736069, 2.238498, 3.051425], [2.192516, 4.685634, 3.859916], [0.736422, 7.038269, 4.574264], [2.192516, 0.740924, 5.11856], [2.192516, 6.589796, 17.058082], [0.732486, 2.270034, 15.751574], [2.192516, 4.697896, 15.242048], [0.769166, 7.155933, 14.737431], [2.192516, 0.720108, 13.856187], [0.744767, 3.142864, 13.049692], [2.192516, 5.633752, 12.503821], [0.737824, 8.042531, 11.828214], [2.192516, 1.685966, 10.986552], [0.73922, 4.14046, 10.387763], [2.192516, 6.6203, 9.764994], [0.736933, 9.038088, 8.9083], [2.192516, 2.642158, 8.199531], [0.735162, 5.104098, 7.698048], [2.192516, 7.472654, 7.014827], [0.736811, 3.133138, 5.767149], [3.622216, 8.877563, 17.52166], [5.102066, 2.614592, 18.185346], [3.612391, 4.982752, 18.805432], [5.105763, 7.441081, 19.686942], [3.645947, 1.1258, 20.298867], [5.097141, 3.575123, 20.950982], [3.644887, 5.986225, 21.691633], [5.103531, 8.420636, 22.397813], [3.648275, 1.247718, 0.312262], [5.104517, 3.681534, 1.016106], [3.648159, 6.098535, 1.774395], [5.105945, 8.52325, 2.394424], [3.648964, 2.238498, 3.051425], [5.107839, 4.686652, 3.863334], [3.64861, 7.038269, 4.574264], [5.108283, 0.742821, 5.117006], [5.098738, 6.526062, 17.028369], [3.652547, 2.270034, 15.751574], [5.102471, 4.62466, 15.070686], [3.615867, 7.155933, 14.737431], [5.106392, 0.692631, 13.867189], [3.640266, 3.142864, 13.049692], [5.104882, 5.635154, 12.429695], [3.647209, 8.042531, 11.828214], [5.105073, 1.683822, 10.977106], [3.645812, 4.14046, 10.387763], [5.1075, 6.626574, 9.742851], [3.6481, 9.038088, 8.9083], [5.107406, 2.636425, 8.188011], [3.649871, 5.104098, 7.698048], [5.106329, 7.472449, 7.007637], [3.648222, 3.133138, 5.767149], [6.566997, 8.933898, 17.60485], [8.031928, 2.614592, 18.185346], [6.566997, 4.976467, 18.897667], [8.02823, 7.441081, 19.686942], [6.566997, 1.153298, 20.334562], [8.036852, 3.575123, 20.950982], [6.566997, 5.987531, 21.717226], [8.030463, 8.420636, 22.397813], [6.566997, 1.249144, 0.33047], [8.029477, 3.681534, 1.016106], [6.566997, 6.097512, 1.779259], [8.028049, 8.52325, 2.394424], [6.566997, 2.239445, 3.052059], [8.026155, 4.686652, 3.863334], [6.566997, 7.038644, 4.573997], [8.025711, 0.742821, 5.117006], [8.035255, 6.526062, 17.028369], [6.566997, 2.247391, 15.758113], [8.031523, 4.62466, 15.070686], [6.566997, 7.098704, 14.616449], [8.027602, 0.692631, 13.867189], [6.566997, 3.115416, 13.032195], [8.029112, 5.635154, 12.429695], [6.566997, 8.056045, 11.806094], [8.028921, 1.683822, 10.977106], [6.566997, 4.127797, 10.368492], [8.026494, 6.626574, 9.742851], [6.566997, 9.038544, 8.897824], [8.026588, 2.636425, 8.188011], [6.566997, 5.104908, 7.689336], [8.027665, 7.472449, 7.007637], [6.566997, 3.132191, 5.76455]]}}, {"cell": "Σ9(221) tilt boundary with one Cu", "site": "in place of one Au, 0.0 Å from site 9, with like sites only 2.92 Å apart, 12 neighbours at 2.77–2.91 Å and the next at 4.06", "energy_from_the_grain_eV": 0.025, "k_mesh": [4, 4, 2], "energy_eV": -1257161.3446931029, "stress_GPa": [[2.2369, -0.0, -0.0], [-0.0, 1.2717, -0.0217], [-0.0, -0.0217, 0.586]], "total_site_moment_bohr_magnetons": 0.0, "start_made_by": "relaxation in the learned potential PET-OMat", "start_angstrom": {"symbols": ["Au", "Au", "Au", "Au", "Au", "Au", "Au", "Au", "Au", "Au", "Au", "Au", "Au", "Au", "Au", "Au", "Au", "Au", "Au", "Au", "Au", "Au", "Au", "Au", "Au", "Au", "Au", "Au", "Au", "Au", "Au", "Au", "Au", "Au", "Au", "Au", "Au", "Au", "Au", "Au", "Au", "Au", "Au", "Au", "Au", "Au", "Au", "Au", "Au", "Au", "Au", "Au", "Au", "Au", "Au", "Au", "Au", "Au", "Au", "Au", "Au", "Au", "Au", "Au", "Au", "Au", "Au", "Cu", "Au", "Au", "Au", "Au", "Au", "Au", "Au", "Au", "Au", "Au", "Au", "Au", "Au", "Au", "Au", "Au", "Au", "Au", "Au", "Au", "Au", "Au", "Au", "Au", "Au", "Au", "Au", "Au"], "cell": [[8.748961, 0.0, 0.0], [0.0, 8.748961, 0.0], [0.0, 0.874896, 22.723757]], "positions": [[0.712792, 8.947696, 17.676417], [2.185912, 2.663464, 18.198049], [0.717533, 5.051921, 18.919898], [2.145675, 7.466866, 19.696022], [0.714517, 1.13275, 20.347231], [2.188013, 3.594244, 20.965908], [0.705929, 6.027714, 21.669373], [2.195655, 8.434441, 22.416535], [0.73255, 1.258536, 0.333035], [2.187603, 3.704142, 1.006551], [0.729965, 6.108697, 1.763178], [2.191041, 8.534733, 2.404348], [0.733629, 2.248551, 3.047268], [2.190884, 4.696187, 3.85366], [0.733257, 7.048607, 4.562804], [2.191283, 0.749419, 5.125851], [2.192376, 6.569166, 17.002618], [0.73573, 2.215392, 15.769142], [2.190887, 4.590971, 15.089655], [0.728213, 7.067478, 14.603191], [2.191954, 0.663854, 13.872876], [0.732357, 3.08743, 13.044703], [2.191995, 5.591271, 12.413566], [0.733889, 8.029483, 11.798992], [2.191559, 1.664472, 10.970208], [0.733327, 4.106304, 10.368228], [2.192277, 6.60952, 9.7339], [0.733448, 9.028129, 8.895908], [2.192137, 2.625776, 8.172372], [0.733868, 5.098009, 7.689002], [2.191362, 7.465533, 7.000096], [0.732975, 3.141745, 5.752355], [3.650677, 8.951659, 17.659538], [5.115441, 2.663464, 18.198049], [3.650677, 5.019228, 18.898092], [5.155678, 7.466866, 19.696022], [3.650677, 1.167482, 20.356877], [5.11334, 3.594244, 20.965908], [3.650677, 6.017907, 21.702479], [5.105698, 8.434441, 22.416535], [3.650677, 1.273055, 0.340027], [5.11375, 3.704142, 1.006551], [3.650677, 6.10535, 1.777591], [5.110313, 8.534733, 2.404348], [3.650677, 2.247993, 3.053763], [5.110469, 4.696187, 3.85366], [3.650677, 7.045681, 4.569329], [5.11007, 0.749419, 5.125851], [5.108977, 6.569166, 17.002618], [3.650677, 2.220854, 15.772741], [5.110466, 4.590971, 15.089655], [3.650677, 7.062414, 14.588516], [5.109399, 0.663854, 13.872876], [3.650677, 3.082768, 13.039685], [5.109358, 5.591271, 12.413566], [3.650677, 8.03322, 11.796756], [5.109794, 1.664472, 10.970208], [3.650677, 4.103795, 10.364604], [5.109076, 6.60952, 9.7339], [3.650677, 9.028583, 8.893886], [5.109216, 2.625776, 8.172372], [3.650677, 5.098735, 7.688977], [5.109991, 7.465533, 7.000096], [3.650677, 3.142456, 5.75337], [6.588561, 8.947696, 17.676417], [8.025157, 2.694882, 18.177617], [6.58382, 5.051921, 18.919898], [8.025157, 7.463635, 19.68268], [6.586836, 1.13275, 20.347231], [8.025157, 3.569862, 20.964294], [6.595424, 6.027714, 21.669373], [8.025157, 8.412889, 22.355527], [6.568803, 1.258536, 0.333035], [8.025157, 3.700481, 1.004677], [6.571388, 6.108697, 1.763178], [8.025157, 8.530173, 2.389224], [6.567724, 2.248551, 3.047268], [8.025157, 4.697024, 3.851681], [6.568096, 7.048607, 4.562804], [8.025157, 0.7492, 5.121589], [8.025157, 6.593094, 17.056368], [6.565623, 2.215392, 15.769142], [8.025157, 4.601854, 15.121531], [6.57314, 7.067478, 14.603191], [8.025157, 0.666363, 13.868828], [6.568996, 3.08743, 13.044703], [8.025157, 5.588739, 12.426991], [6.567464, 8.029483, 11.798992], [8.025157, 1.665208, 10.972063], [6.568026, 4.106304, 10.368228], [8.025157, 6.608313, 9.737447], [6.567905, 9.028129, 8.895908], [8.025157, 2.627648, 8.175391], [6.567485, 5.098009, 7.689002], [8.025157, 7.466141, 6.999615], [6.568378, 3.141745, 5.752355]]}, "relaxed_by_dft_angstrom": {"symbols": ["Au", "Au", "Au", "Au", "Au", "Au", "Au", "Au", "Au", "Au", "Au", "Au", "Au", "Au", "Au", "Au", "Au", "Au", "Au", "Au", "Au", "Au", "Au", "Au", "Au", "Au", "Au", "Au", "Au", "Au", "Au", "Au", "Au", "Au", "Au", "Au", "Au", "Au", "Au", "Au", "Au", "Au", "Au", "Au", "Au", "Au", "Au", "Au", "Au", "Au", "Au", "Au", "Au", "Au", "Au", "Au", "Au", "Au", "Au", "Au", "Au", "Au", "Au", "Au", "Au", "Au", "Au", "Cu", "Au", "Au", "Au", "Au", "Au", "Au", "Au", "Au", "Au", "Au", "Au", "Au", "Au", "Au", "Au", "Au", "Au", "Au", "Au", "Au", "Au", "Au", "Au", "Au", "Au", "Au", "Au", "Au"], "cell": [[8.748961, 0.0, 0.0], [0.0, 8.748961, 0.0], [0.0, 0.874896, 22.723757]], "positions": [[0.712792, 8.947696, 17.676417], [2.185912, 2.663464, 18.198049], [0.717533, 5.051921, 18.919898], [2.145675, 7.466866, 19.696022], [0.714517, 1.13275, 20.347231], [2.188013, 3.594244, 20.965908], [0.705929, 6.027714, 21.669373], [2.195655, 8.434441, 22.416535], [0.73255, 1.258536, 0.333035], [2.187603, 3.704142, 1.006551], [0.729965, 6.108697, 1.763178], [2.191041, 8.534733, 2.404348], [0.733629, 2.248551, 3.047268], [2.190884, 4.696187, 3.85366], [0.733257, 7.048607, 4.562804], [2.191283, 0.749419, 5.125851], [2.192376, 6.569166, 17.002618], [0.73573, 2.215392, 15.769142], [2.190887, 4.590971, 15.089655], [0.728213, 7.067478, 14.603191], [2.191954, 0.663854, 13.872876], [0.732357, 3.08743, 13.044703], [2.191995, 5.591271, 12.413566], [0.733889, 8.029483, 11.798992], [2.191559, 1.664472, 10.970208], [0.733327, 4.106304, 10.368228], [2.192277, 6.60952, 9.7339], [0.733448, 9.028129, 8.895908], [2.192137, 2.625776, 8.172372], [0.733868, 5.098009, 7.689002], [2.191362, 7.465533, 7.000096], [0.732975, 3.141745, 5.752355], [3.650677, 8.951659, 17.659538], [5.115441, 2.663464, 18.198049], [3.650677, 5.019228, 18.898092], [5.155678, 7.466866, 19.696022], [3.650677, 1.167482, 20.356877], [5.11334, 3.594244, 20.965908], [3.650677, 6.017907, 21.702479], [5.105698, 8.434441, 22.416535], [3.650677, 1.273055, 0.340027], [5.11375, 3.704142, 1.006551], [3.650677, 6.10535, 1.777591], [5.110313, 8.534733, 2.404348], [3.650677, 2.247993, 3.053763], [5.110469, 4.696187, 3.85366], [3.650677, 7.045681, 4.569329], [5.11007, 0.749419, 5.125851], [5.108977, 6.569166, 17.002618], [3.650677, 2.220854, 15.772741], [5.110466, 4.590971, 15.089655], [3.650677, 7.062414, 14.588516], [5.109399, 0.663854, 13.872876], [3.650677, 3.082768, 13.039685], [5.109358, 5.591271, 12.413566], [3.650677, 8.03322, 11.796756], [5.109794, 1.664472, 10.970208], [3.650677, 4.103795, 10.364604], [5.109076, 6.60952, 9.7339], [3.650677, 9.028583, 8.893886], [5.109216, 2.625776, 8.172372], [3.650677, 5.098735, 7.688977], [5.109991, 7.465533, 7.000096], [3.650677, 3.142456, 5.75337], [6.588561, 8.947696, 17.676417], [8.025157, 2.694882, 18.177617], [6.58382, 5.051921, 18.919898], [8.025157, 7.463635, 19.68268], [6.586836, 1.13275, 20.347231], [8.025157, 3.569862, 20.964294], [6.595424, 6.027714, 21.669373], [8.025157, 8.412889, 22.355527], [6.568803, 1.258536, 0.333035], [8.025157, 3.700481, 1.004677], [6.571388, 6.108697, 1.763178], [8.025157, 8.530173, 2.389224], [6.567724, 2.248551, 3.047268], [8.025157, 4.697024, 3.851681], [6.568096, 7.048607, 4.562804], [8.025157, 0.7492, 5.121589], [8.025157, 6.593094, 17.056368], [6.565623, 2.215392, 15.769142], [8.025157, 4.601854, 15.121531], [6.57314, 7.067478, 14.603191], [8.025157, 0.666363, 13.868828], [6.568996, 3.08743, 13.044703], [8.025157, 5.588739, 12.426991], [6.567464, 8.029483, 11.798992], [8.025157, 1.665208, 10.972063], [6.568026, 4.106304, 10.368228], [8.025157, 6.608313, 9.737447], [6.567905, 9.028129, 8.895908], [8.025157, 2.627648, 8.175391], [6.567485, 5.098009, 7.689002], [8.025157, 7.466141, 6.999615], [6.568378, 3.141745, 5.752355]]}}, {"cell": "Σ9(221) tilt boundary with one Cu", "site": "interstitial, with like sites only 2.91 Å apart, 8 neighbours at 2.46–2.66 Å and the next at 3.57", "energy_from_the_grain_eV": 0.105, "k_mesh": [4, 4, 2], "energy_eV": -1270324.7221922239, "stress_GPa": [[1.1557, -0.0, -0.0], [-0.0, -0.0048, -0.0819], [-0.0, -0.0819, -1.0272]], "total_site_moment_bohr_magnetons": 0.0, "start_made_by": "relaxation in the learned potential PET-OMat", "start_angstrom": {"symbols": ["Au", "Au", "Au", "Au", "Au", "Au", "Au", "Au", "Au", "Au", "Au", "Au", "Au", "Au", "Au", "Au", "Au", "Au", "Au", "Au", "Au", "Au", "Au", "Au", "Au", "Au", "Au", "Au", "Au", "Au", "Au", "Au", "Au", "Au", "Au", "Au", "Au", "Au", "Au", "Au", "Au", "Au", "Au", "Au", "Au", "Au", "Au", "Au", "Au", "Au", "Au", "Au", "Au", "Au", "Au", "Au", "Au", "Au", "Au", "Au", "Au", "Au", "Au", "Au", "Au", "Au", "Au", "Au", "Au", "Au", "Au", "Au", "Au", "Au", "Au", "Au", "Au", "Au", "Au", "Au", "Au", "Au", "Au", "Au", "Au", "Au", "Au", "Au", "Au", "Au", "Au", "Au", "Au", "Au", "Au", "Au", "Cu"], "cell": [[8.748961, 0.0, 0.0], [0.0, 8.748961, 0.0], [0.0, 0.874896, 22.723757]], "positions": [[0.733886, 8.963757, 17.682673], [2.173846, 2.703533, 18.165804], [0.733886, 5.040425, 18.882497], [2.182998, 7.444855, 19.748159], [0.733886, 1.177413, 20.375156], [2.183942, 3.599126, 20.976945], [0.733886, 5.993254, 21.751828], [2.187019, 8.429298, 22.4498], [0.733886, 1.26534, 0.354636], [2.190018, 3.688525, 1.049408], [0.733886, 6.099611, 1.802418], [2.18959, 8.529336, 2.425807], [0.733886, 2.235326, 3.069847], [2.188868, 4.690032, 3.877434], [0.733886, 7.042257, 4.570269], [2.191771, 0.739964, 5.140134], [2.205095, 6.602038, 17.001587], [0.733886, 2.165874, 15.739844], [2.176435, 4.573721, 15.142914], [0.733886, 7.065842, 14.598792], [2.208701, 0.653938, 13.828017], [0.733886, 3.069383, 13.045011], [2.17492, 5.58855, 12.425378], [0.733886, 8.023573, 11.782512], [2.194471, 1.66745, 10.956911], [0.733886, 4.096254, 10.372196], [2.177147, 6.582995, 9.710726], [0.733886, 9.020056, 8.892308], [2.189738, 2.619439, 8.172826], [0.733886, 5.079342, 7.680744], [2.183141, 7.449263, 6.99465], [0.733886, 3.12543, 5.759066], [3.588698, 8.993787, 17.808563], [5.108367, 2.686239, 18.188713], [3.637175, 5.005186, 18.923023], [5.108367, 7.451843, 19.753525], [3.647263, 1.192174, 20.440164], [5.108367, 3.60004, 20.992595], [3.649177, 5.997161, 21.756286], [5.108367, 8.425077, 22.460912], [3.650472, 1.271057, 0.383925], [5.108367, 3.694528, 1.055522], [3.647291, 6.100456, 1.806127], [5.108367, 8.524033, 2.43523], [3.649135, 2.238147, 3.072991], [5.108367, 4.693545, 3.879592], [3.647832, 7.041179, 4.575473], [5.108367, 0.744143, 5.140759], [5.108367, 6.487801, 17.06461], [3.645343, 2.214664, 15.736416], [5.108367, 4.588203, 15.076804], [3.630333, 7.021954, 14.513353], [5.108367, 0.826518, 13.464924], [3.610952, 3.173279, 13.0094], [5.108367, 5.608677, 12.37681], [3.620219, 8.007955, 11.697304], [5.108367, 1.720573, 10.835831], [3.637925, 4.127253, 10.330827], [5.108367, 6.594048, 9.69065], [3.637954, 9.015795, 8.852792], [5.108367, 2.610165, 8.127462], [3.649777, 5.089484, 7.657117], [5.108367, 7.451257, 6.987941], [3.643678, 3.129845, 5.748113], [6.628036, 8.993787, 17.808563], [8.042887, 2.703533, 18.165804], [6.579559, 5.005186, 18.923023], [8.033735, 7.444855, 19.748159], [6.56947, 1.192174, 20.440164], [8.032791, 3.599126, 20.976945], [6.567556, 5.997161, 21.756286], [8.029714, 8.429298, 22.4498], [6.566261, 1.271057, 0.383925], [8.026715, 3.688525, 1.049408], [6.569443, 6.100456, 1.806127], [8.027143, 8.529336, 2.425807], [6.567598, 2.238147, 3.072991], [8.027865, 4.690032, 3.877434], [6.568902, 7.041179, 4.575473], [8.024962, 0.739964, 5.140134], [8.011638, 6.602038, 17.001587], [6.57139, 2.214664, 15.736416], [8.040298, 4.573721, 15.142914], [6.5864, 7.021954, 14.513353], [8.008032, 0.653938, 13.828017], [6.605781, 3.173279, 13.0094], [8.041813, 5.58855, 12.425378], [6.596514, 8.007955, 11.697304], [8.022262, 1.66745, 10.956911], [6.578808, 4.127253, 10.330827], [8.039586, 6.582995, 9.710726], [6.578779, 9.015795, 8.852792], [8.026995, 2.619439, 8.172826], [6.566957, 5.089484, 7.657117], [8.033592, 7.449263, 6.99465], [6.573056, 3.129845, 5.748113], [5.108367, 8.745553, 15.796162]]}, "relaxed_by_dft_angstrom": {"symbols": ["Au", "Au", "Au", "Au", "Au", "Au", "Au", "Au", "Au", "Au", "Au", "Au", "Au", "Au", "Au", "Au", "Au", "Au", "Au", "Au", "Au", "Au", "Au", "Au", "Au", "Au", "Au", "Au", "Au", "Au", "Au", "Au", "Au", "Au", "Au", "Au", "Au", "Au", "Au", "Au", "Au", "Au", "Au", "Au", "Au", "Au", "Au", "Au", "Au", "Au", "Au", "Au", "Au", "Au", "Au", "Au", "Au", "Au", "Au", "Au", "Au", "Au", "Au", "Au", "Au", "Au", "Au", "Au", "Au", "Au", "Au", "Au", "Au", "Au", "Au", "Au", "Au", "Au", "Au", "Au", "Au", "Au", "Au", "Au", "Au", "Au", "Au", "Au", "Au", "Au", "Au", "Au", "Au", "Au", "Au", "Au", "Cu"], "cell": [[8.748961, 0.0, 0.0], [0.0, 8.748961, 0.0], [0.0, 0.874896, 22.723757]], "positions": [[0.733886, 8.966793, 17.680541], [2.174119, 2.712401, 18.174591], [0.733886, 5.046795, 18.897722], [2.181947, 7.447289, 19.75066], [0.733886, 1.175719, 20.378547], [2.184964, 3.597756, 20.982007], [0.733886, 5.994627, 21.759996], [2.186925, 8.43012, 22.453622], [0.733886, 1.269136, 0.354742], [2.191204, 3.692156, 1.053644], [0.733886, 6.101033, 1.807374], [2.190112, 8.531429, 2.422192], [0.733886, 2.235754, 3.067848], [2.188911, 4.689306, 3.881454], [0.733886, 7.041421, 4.568866], [2.192339, 0.736056, 5.13644], [2.205051, 6.595044, 17.00006], [0.733886, 2.183045, 15.744788], [2.180204, 4.579648, 15.121046], [0.733886, 7.069344, 14.593355], [2.204527, 0.656917, 13.833231], [0.733886, 3.071689, 13.037277], [2.175906, 5.589202, 12.408426], [0.733886, 8.030274, 11.778121], [2.195483, 1.66646, 10.952404], [0.733886, 4.091368, 10.360639], [2.178545, 6.584272, 9.705476], [0.733886, 9.018907, 8.894274], [2.189065, 2.616838, 8.167073], [0.733886, 5.078196, 7.673617], [2.18296, 7.451097, 6.994144], [0.733886, 3.117073, 5.75679], [3.578238, 9.000215, 17.813229], [5.108367, 2.692148, 18.19176], [3.640045, 5.012315, 18.931232], [5.108367, 7.458654, 19.74784], [3.647696, 1.187605, 20.446559], [5.108367, 3.59964, 20.996], [3.649446, 6.000346, 21.758633], [5.108367, 8.424628, 22.464466], [3.649901, 1.276065, 0.38332], [5.108367, 3.699318, 1.05646], [3.648225, 6.102228, 1.811111], [5.108367, 8.529264, 2.42974], [3.650083, 2.240544, 3.073841], [5.108367, 4.690884, 3.883796], [3.648222, 7.040083, 4.574019], [5.108367, 0.74099, 5.137989], [5.108367, 6.48659, 17.054523], [3.64299, 2.209634, 15.744477], [5.108367, 4.580246, 15.068077], [3.629363, 7.023001, 14.511751], [5.108367, 0.810953, 13.486057], [3.614434, 3.156167, 13.008135], [5.108367, 5.601971, 12.36994], [3.622199, 8.006893, 11.700889], [5.108367, 1.710811, 10.843207], [3.640116, 4.119561, 10.326777], [5.108367, 6.592489, 9.686867], [3.642316, 9.01757, 8.852637], [5.108367, 2.61382, 8.128992], [3.649082, 5.089457, 7.654216], [5.108367, 7.451361, 6.985979], [3.643319, 3.1233, 5.749068], [6.638496, 9.000215, 17.813229], [8.042614, 2.712401, 18.174591], [6.576689, 5.012315, 18.931232], [8.034786, 7.447289, 19.75066], [6.569037, 1.187605, 20.446559], [8.031769, 3.597756, 20.982007], [6.567287, 6.000346, 21.758633], [8.029808, 8.43012, 22.453622], [6.566833, 1.276065, 0.38332], [8.02553, 3.692156, 1.053644], [6.568509, 6.102228, 1.811111], [8.026621, 8.531429, 2.422192], [6.56665, 2.240544, 3.073841], [8.027822, 4.689306, 3.881454], [6.568511, 7.040083, 4.574019], [8.024394, 0.736056, 5.13644], [8.011682, 6.595044, 17.00006], [6.573743, 2.209634, 15.744477], [8.036529, 4.579648, 15.121046], [6.58737, 7.023001, 14.511751], [8.012206, 0.656917, 13.833231], [6.602299, 3.156167, 13.008135], [8.040827, 5.589202, 12.408426], [6.594534, 8.006893, 11.700889], [8.02125, 1.66646, 10.952404], [6.576617, 4.119561, 10.326777], [8.038188, 6.584272, 9.705476], [6.574417, 9.01757, 8.852637], [8.027668, 2.616838, 8.167073], [6.567651, 5.089457, 7.654216], [8.033773, 7.451097, 6.994144], [6.573415, 3.1233, 5.749068], [5.108367, 8.741367, 15.805667]]}}, {"cell": "clean Σ11(113) tilt boundary", "k_mesh": [4, 4, 2], "energy_eV": -1263695.1050534805, "stress_GPa": [[1.6013, 0.0228, -0.0602], [0.0228, 1.009, -0.0839], [-0.0602, -0.0839, 0.1366]], "total_site_moment_bohr_magnetons": 0.0, "start_made_by": "relaxation in the learned potential PET-OMat", "start_angstrom": {"symbols": ["Au", "Au", "Au", "Au", "Au", "Au", "Au", "Au", "Au", "Au", "Au", "Au", "Au", "Au", "Au", "Au", "Au", "Au", "Au", "Au", "Au", "Au", "Au", "Au", "Au", "Au", "Au", "Au", "Au", "Au", "Au", "Au", "Au", "Au", "Au", "Au", "Au", "Au", "Au", "Au", "Au", "Au", "Au", "Au", "Au", "Au", "Au", "Au", "Au", "Au", "Au", "Au", "Au", "Au", "Au", "Au", "Au", "Au", "Au", "Au", "Au", "Au", "Au", "Au", "Au", "Au", "Au", "Au", "Au", "Au", "Au", "Au", "Au", "Au", "Au", "Au", "Au", "Au", "Au", "Au", "Au", "Au", "Au", "Au", "Au", "Au", "Au", "Au", "Au", "Au", "Au", "Au", "Au", "Au", "Au", "Au"], "cell": [[8.748961, 0.0, -0.0], [0.0, 9.672341, 0.0], [-1.45816, 0.322411, 20.203903]], "positions": [[1.474496, 0.889188, 15.903014], [1.472455, 3.501271, 17.052538], [0.012107, 1.27836, 18.371809], [0.009896, 3.880504, 19.562474], [2.925532, 1.340649, 0.649553], [2.923322, 3.942793, 1.840217], [1.462973, 1.719882, 3.159488], [1.460933, 4.331966, 4.309012], [0.013176, 3.117841, 14.535569], [1.46879, 0.89803, 13.159774], [1.469209, 3.515287, 12.022887], [0.009664, 1.307419, 10.686783], [2.925765, 3.913735, 9.525243], [1.46622, 1.705866, 8.18914], [1.466639, 4.323123, 7.052253], [2.922253, 2.103312, 5.676458], [2.932656, 5.725358, 15.903014], [2.930615, 8.337442, 17.052538], [1.470267, 6.114531, 18.371809], [1.468057, 8.716675, 19.562474], [4.383692, 6.17682, 0.649553], [4.381482, 8.778964, 1.840217], [2.921134, 6.556053, 3.159488], [2.919093, 9.168136, 4.309012], [1.471336, 7.954012, 14.535569], [2.92695, 5.734201, 13.159774], [2.927369, 8.351458, 12.022887], [1.467824, 6.143589, 10.686783], [4.383925, 8.749905, 9.525243], [2.92438, 6.542037, 8.18914], [2.924799, 9.159294, 7.052253], [4.380413, 6.939483, 5.676458], [4.390816, 0.889188, 15.903014], [4.388776, 3.501271, 17.052538], [2.928428, 1.27836, 18.371809], [2.926217, 3.880504, 19.562474], [5.841853, 1.340649, 0.649553], [5.839642, 3.942793, 1.840217], [4.379294, 1.719882, 3.159488], [4.377253, 4.331966, 4.309012], [2.929496, 3.117841, 14.535569], [4.38511, 0.89803, 13.159774], [4.385529, 3.515287, 12.022887], [2.925984, 1.307419, 10.686783], [5.842086, 3.913735, 9.525243], [4.382541, 1.705866, 8.18914], [4.382959, 4.323123, 7.052253], [5.838574, 2.103312, 5.676458], [5.848977, 5.725358, 15.903014], [5.846936, 8.337442, 17.052538], [4.386588, 6.114531, 18.371809], [4.384377, 8.716675, 19.562474], [7.300013, 6.17682, 0.649553], [7.297802, 8.778964, 1.840217], [5.837454, 6.556053, 3.159488], [5.835413, 9.168136, 4.309012], [4.387656, 7.954012, 14.535569], [5.84327, 5.734201, 13.159774], [5.843689, 8.351458, 12.022887], [4.384144, 6.143589, 10.686783], [7.300246, 8.749905, 9.525243], [5.840701, 6.542037, 8.18914], [5.84112, 9.159294, 7.052253], [7.296734, 6.939483, 5.676458], [7.307137, 0.889188, 15.903014], [7.305096, 3.501271, 17.052538], [5.844748, 1.27836, 18.371809], [5.842537, 3.880504, 19.562474], [0.009212, 1.340649, 0.649553], [0.007001, 3.942793, 1.840217], [7.295614, 1.719882, 3.159488], [7.293574, 4.331966, 4.309012], [5.845817, 3.117841, 14.535569], [7.301431, 0.89803, 13.159774], [7.30185, 3.515287, 12.022887], [5.842305, 1.307419, 10.686783], [0.009445, 3.913735, 9.525243], [7.298861, 1.705866, 8.18914], [7.29928, 4.323123, 7.052253], [0.005933, 2.103312, 5.676458], [0.016336, 5.725358, 15.903014], [0.014295, 8.337442, 17.052538], [7.302908, 6.114531, 18.371809], [7.300698, 8.716675, 19.562474], [1.467372, 6.17682, 0.649553], [1.465161, 8.778964, 1.840217], [0.004813, 6.556053, 3.159488], [0.002772, 9.168136, 4.309012], [7.303977, 7.954012, 14.535569], [0.010629, 5.734201, 13.159774], [0.011048, 8.351458, 12.022887], [7.300465, 6.143589, 10.686783], [1.467605, 8.749905, 9.525243], [0.00806, 6.542037, 8.18914], [0.008479, 9.159294, 7.052253], [1.464093, 6.939483, 5.676458]]}, "relaxed_by_dft_angstrom": {"symbols": ["Au", "Au", "Au", "Au", "Au", "Au", "Au", "Au", "Au", "Au", "Au", "Au", "Au", "Au", "Au", "Au", "Au", "Au", "Au", "Au", "Au", "Au", "Au", "Au", "Au", "Au", "Au", "Au", "Au", "Au", "Au", "Au", "Au", "Au", "Au", "Au", "Au", "Au", "Au", "Au", "Au", "Au", "Au", "Au", "Au", "Au", "Au", "Au", "Au", "Au", "Au", "Au", "Au", "Au", "Au", "Au", "Au", "Au", "Au", "Au", "Au", "Au", "Au", "Au", "Au", "Au", "Au", "Au", "Au", "Au", "Au", "Au", "Au", "Au", "Au", "Au", "Au", "Au", "Au", "Au", "Au", "Au", "Au", "Au", "Au", "Au", "Au", "Au", "Au", "Au", "Au", "Au", "Au", "Au", "Au", "Au"], "cell": [[8.748961, 0.0, 0.0], [0.0, 9.672341, 0.0], [-1.45816, 0.322411, 20.203903]], "positions": [[1.462733, 0.82337, 15.901835], [1.465332, 3.448402, 17.048125], [0.008065, 1.247848, 18.374719], [0.009498, 3.867455, 19.557189], [2.92593, 1.353698, 0.654838], [2.927363, 3.973306, 1.837307], [1.470097, 1.772751, 3.163901], [1.472696, 4.397784, 4.310191], [0.010022, 3.039723, 14.536268], [1.473554, 0.843399, 13.15572], [1.470501, 3.47619, 12.028495], [0.010741, 1.298794, 10.679949], [2.924688, 3.92236, 9.532078], [1.464928, 1.744964, 8.183531], [1.461875, 4.377754, 7.056307], [2.925407, 2.181431, 5.675758], [2.920893, 5.65954, 15.901835], [2.923492, 8.284573, 17.048125], [1.466226, 6.084018, 18.374719], [1.467659, 8.703626, 19.557189], [4.384091, 6.189869, 0.654838], [4.385524, 8.809476, 1.837307], [2.928257, 6.608922, 3.163901], [2.930856, 9.233954, 4.310191], [1.468182, 7.875893, 14.536268], [2.931714, 5.67957, 13.15572], [2.928662, 8.31236, 12.028495], [1.468901, 6.134964, 10.679949], [4.382848, 8.75853, 9.532078], [2.923088, 6.581134, 8.183531], [2.920035, 9.213925, 7.056307], [4.383567, 7.017601, 5.675758], [4.379053, 0.82337, 15.901835], [4.381652, 3.448402, 17.048125], [2.924386, 1.247848, 18.374719], [2.925819, 3.867455, 19.557189], [5.842251, 1.353698, 0.654838], [5.843684, 3.973306, 1.837307], [4.386417, 1.772751, 3.163901], [4.389017, 4.397784, 4.310191], [2.926343, 3.039723, 14.536268], [4.389874, 0.843399, 13.15572], [4.386822, 3.47619, 12.028495], [2.927061, 1.298794, 10.679949], [5.841008, 3.92236, 9.532078], [4.381248, 1.744964, 8.183531], [4.378195, 4.377754, 7.056307], [5.841727, 2.181431, 5.675758], [5.837213, 5.65954, 15.901835], [5.839812, 8.284573, 17.048125], [4.382546, 6.084018, 18.374719], [4.383979, 8.703626, 19.557189], [7.300411, 6.189869, 0.654838], [7.301844, 8.809476, 1.837307], [5.844578, 6.608922, 3.163901], [5.847177, 9.233954, 4.310191], [4.384503, 7.875893, 14.536268], [5.848035, 5.67957, 13.15572], [5.844982, 8.31236, 12.028495], [4.385221, 6.134964, 10.679949], [7.299168, 8.75853, 9.532078], [5.839408, 6.581134, 8.183531], [5.836355, 9.213925, 7.056307], [7.299887, 7.017601, 5.675758], [7.295373, 0.82337, 15.901835], [7.297973, 3.448402, 17.048125], [5.840706, 1.247848, 18.374719], [5.842139, 3.867455, 19.557189], [0.00961, 1.353698, 0.654838], [0.011043, 3.973306, 1.837307], [7.302738, 1.772751, 3.163901], [7.305337, 4.397784, 4.310191], [5.842663, 3.039723, 14.536268], [7.306195, 0.843399, 13.15572], [7.303142, 3.47619, 12.028495], [5.843382, 1.298794, 10.679949], [0.008368, 3.92236, 9.532078], [7.297568, 1.744964, 8.183531], [7.294516, 4.377754, 7.056307], [0.009086, 2.181431, 5.675758], [0.004572, 5.65954, 15.901835], [0.007172, 8.284573, 17.048125], [7.298866, 6.084018, 18.374719], [7.300299, 8.703626, 19.557189], [1.46777, 6.189869, 0.654838], [1.469203, 8.809476, 1.837307], [0.011937, 6.608922, 3.163901], [0.014536, 9.233954, 4.310191], [7.300823, 7.875893, 14.536268], [0.015394, 5.67957, 13.15572], [0.012341, 8.31236, 12.028495], [7.301542, 6.134964, 10.679949], [1.466528, 8.75853, 9.532078], [0.006767, 6.581134, 8.183531], [0.003715, 9.213925, 7.056307], [1.467247, 7.017601, 5.675758]]}}, {"cell": "Σ11(113) tilt boundary with one Cu", "site": "in place of one Au, 0.0 Å from site 4, with like sites only 2.86 Å apart, 12 neighbours at 2.80–2.95 Å and the next at 4.03", "energy_from_the_grain_eV": -0.006, "k_mesh": [4, 4, 2], "energy_eV": -1257162.8305205086, "stress_GPa": [[2.0137, 0.0251, -0.0634], [0.0251, 1.4442, -0.0621], [-0.0634, -0.0621, 0.6578]], "total_site_moment_bohr_magnetons": 0.0, "start_made_by": "relaxation in the learned potential PET-OMat", "start_angstrom": {"symbols": ["Au", "Au", "Au", "Au", "Au", "Au", "Au", "Au", "Au", "Au", "Au", "Au", "Cu", "Au", "Au", "Au", "Au", "Au", "Au", "Au", "Au", "Au", "Au", "Au", "Au", "Au", "Au", "Au", "Au", "Au", "Au", "Au", "Au", "Au", "Au", "Au", "Au", "Au", "Au", "Au", "Au", "Au", "Au", "Au", "Au", "Au", "Au", "Au", "Au", "Au", "Au", "Au", "Au", "Au", "Au", "Au", "Au", "Au", "Au", "Au", "Au", "Au", "Au", "Au", "Au", "Au", "Au", "Au", "Au", "Au", "Au", "Au", "Au", "Au", "Au", "Au", "Au", "Au", "Au", "Au", "Au", "Au", "Au", "Au", "Au", "Au", "Au", "Au", "Au", "Au", "Au", "Au", "Au", "Au", "Au", "Au"], "cell": [[8.748961, 0.0, 0.0], [0.0, 9.672341, 0.0], [-1.45816, 0.322411, 20.203903]], "positions": [[1.465973, 0.81505, 15.891422], [1.463682, 3.441527, 17.045932], [0.01137, 1.249833, 18.375679], [0.008935, 3.873416, 19.566107], [2.924093, 1.366516, 0.662334], [2.926777, 3.98884, 1.855034], [1.464354, 1.7957, 3.177782], [1.470855, 4.422084, 4.341742], [0.01192, 3.028583, 14.525869], [1.479025, 0.843029, 13.138894], [1.496539, 3.475521, 11.978173], [0.011358, 1.28187, 10.682307], [2.927298, 3.935969, 9.521182], [1.491178, 1.783285, 8.208731], [1.489071, 4.390654, 7.109974], [2.924166, 2.203289, 5.681686], [2.917794, 5.650821, 15.9013], [2.92653, 8.280624, 17.045908], [1.466582, 6.083624, 18.376454], [1.470127, 8.71067, 19.560935], [4.383378, 6.199546, 0.663027], [4.381944, 8.8246, 1.848648], [2.928021, 6.625429, 3.179381], [2.923104, 9.254528, 4.327039], [1.469323, 7.866862, 14.52934], [2.934902, 5.668927, 13.156431], [2.931667, 8.303028, 12.023101], [1.499489, 6.082357, 10.651887], [4.379125, 8.760666, 9.552937], [2.926145, 6.572718, 8.205407], [2.928072, 9.233822, 7.07745], [4.383085, 7.037963, 5.695637], [4.383723, 0.814806, 15.89234], [4.380976, 3.441001, 17.043775], [2.925988, 1.249391, 18.37235], [2.925466, 3.872808, 19.56332], [5.839853, 1.365117, 0.662304], [5.841793, 3.988018, 1.853546], [4.383945, 1.795586, 3.177045], [4.389071, 4.421785, 4.343012], [2.924965, 3.030667, 14.521424], [4.385344, 0.84382, 13.139232], [4.365722, 3.476579, 11.978545], [2.931787, 1.377527, 10.651055], [5.798069, 3.910357, 9.532873], [4.364908, 1.78211, 8.208693], [4.353339, 4.390136, 7.111708], [5.836345, 2.204476, 5.699642], [5.833456, 5.648497, 15.893024], [5.841922, 8.276437, 17.047878], [4.382861, 6.084463, 18.375603], [4.385692, 8.709725, 19.563303], [7.300498, 6.199226, 0.661841], [7.299636, 8.823985, 1.849903], [5.843446, 6.626595, 3.176494], [5.839083, 9.254346, 4.327447], [4.386184, 7.867982, 14.529476], [5.846618, 5.656205, 13.140515], [5.844895, 8.290352, 12.030742], [4.360972, 6.083215, 10.651528], [7.304569, 8.743028, 9.543963], [5.844886, 6.595623, 8.18764], [5.839404, 9.238017, 7.076817], [7.301001, 7.032587, 5.686142], [7.298782, 0.813957, 15.903486], [7.296474, 3.444327, 17.049827], [5.842009, 1.248895, 18.376615], [5.84057, 3.873623, 19.564194], [0.007394, 1.365172, 0.663925], [0.010289, 3.988589, 1.854004], [7.298431, 1.790408, 3.181958], [7.303756, 4.414612, 4.330519], [5.839046, 3.029408, 14.524501], [7.30698, 0.835687, 13.158937], [7.305518, 3.460906, 12.011154], [5.852139, 1.282104, 10.682925], [0.056213, 3.910143, 9.53214], [7.302285, 1.758185, 8.199331], [7.295126, 4.389106, 7.081506], [0.011932, 2.205815, 5.699979], [0.002179, 5.64865, 15.893138], [0.010547, 8.277168, 17.047092], [7.299626, 6.083918, 18.374073], [7.302029, 8.709755, 19.562628], [1.468687, 6.200489, 0.661603], [1.467908, 8.82468, 1.848973], [0.012805, 6.626713, 3.176146], [0.007092, 9.254168, 4.328199], [7.301954, 7.858202, 14.530731], [0.023325, 5.655001, 13.14098], [0.01859, 8.289553, 12.03071], [7.305409, 6.106474, 10.672314], [1.481838, 8.760485, 9.553205], [0.008528, 6.595771, 8.187316], [0.01687, 9.239104, 7.077568], [1.469648, 7.038721, 5.695454]]}, "relaxed_by_dft_angstrom": {"symbols": ["Au", "Au", "Au", "Au", "Au", "Au", "Au", "Au", "Au", "Au", "Au", "Au", "Cu", "Au", "Au", "Au", "Au", "Au", "Au", "Au", "Au", "Au", "Au", "Au", "Au", "Au", "Au", "Au", "Au", "Au", "Au", "Au", "Au", "Au", "Au", "Au", "Au", "Au", "Au", "Au", "Au", "Au", "Au", "Au", "Au", "Au", "Au", "Au", "Au", "Au", "Au", "Au", "Au", "Au", "Au", "Au", "Au", "Au", "Au", "Au", "Au", "Au", "Au", "Au", "Au", "Au", "Au", "Au", "Au", "Au", "Au", "Au", "Au", "Au", "Au", "Au", "Au", "Au", "Au", "Au", "Au", "Au", "Au", "Au", "Au", "Au", "Au", "Au", "Au", "Au", "Au", "Au", "Au", "Au", "Au", "Au"], "cell": [[8.748961, 0.0, 0.0], [0.0, 9.672341, 0.0], [-1.45816, 0.322411, 20.203903]], "positions": [[1.465973, 0.81505, 15.891422], [1.463682, 3.441527, 17.045932], [0.01137, 1.249833, 18.375679], [0.008935, 3.873416, 19.566107], [2.924093, 1.366516, 0.662334], [2.926777, 3.98884, 1.855034], [1.464354, 1.7957, 3.177782], [1.470855, 4.422084, 4.341742], [0.01192, 3.028583, 14.525869], [1.479025, 0.843029, 13.138894], [1.496539, 3.475521, 11.978173], [0.011358, 1.28187, 10.682307], [2.927298, 3.935969, 9.521182], [1.491178, 1.783285, 8.208731], [1.489071, 4.390654, 7.109974], [2.924166, 2.203289, 5.681686], [2.917794, 5.650821, 15.9013], [2.92653, 8.280624, 17.045908], [1.466582, 6.083624, 18.376454], [1.470127, 8.71067, 19.560935], [4.383378, 6.199546, 0.663027], [4.381944, 8.8246, 1.848648], [2.928021, 6.625429, 3.179381], [2.923104, 9.254528, 4.327039], [1.469323, 7.866862, 14.52934], [2.934902, 5.668927, 13.156431], [2.931667, 8.303028, 12.023101], [1.499489, 6.082357, 10.651887], [4.379125, 8.760666, 9.552937], [2.926145, 6.572718, 8.205407], [2.928072, 9.233822, 7.07745], [4.383085, 7.037963, 5.695637], [4.383723, 0.814806, 15.89234], [4.380976, 3.441001, 17.043775], [2.925988, 1.249391, 18.37235], [2.925466, 3.872808, 19.56332], [5.839853, 1.365117, 0.662304], [5.841793, 3.988018, 1.853546], [4.383945, 1.795586, 3.177045], [4.389071, 4.421785, 4.343012], [2.924965, 3.030667, 14.521424], [4.385344, 0.84382, 13.139232], [4.365722, 3.476579, 11.978545], [2.931787, 1.377527, 10.651055], [5.798069, 3.910357, 9.532873], [4.364908, 1.78211, 8.208693], [4.353339, 4.390136, 7.111708], [5.836345, 2.204476, 5.699642], [5.833456, 5.648497, 15.893024], [5.841922, 8.276437, 17.047878], [4.382861, 6.084463, 18.375603], [4.385692, 8.709725, 19.563303], [7.300498, 6.199226, 0.661841], [7.299636, 8.823985, 1.849903], [5.843446, 6.626595, 3.176494], [5.839083, 9.254346, 4.327447], [4.386184, 7.867982, 14.529476], [5.846618, 5.656205, 13.140515], [5.844895, 8.290352, 12.030742], [4.360972, 6.083215, 10.651528], [7.304569, 8.743028, 9.543963], [5.844886, 6.595623, 8.18764], [5.839404, 9.238017, 7.076817], [7.301001, 7.032587, 5.686142], [7.298782, 0.813957, 15.903486], [7.296474, 3.444327, 17.049827], [5.842009, 1.248895, 18.376615], [5.84057, 3.873623, 19.564194], [0.007394, 1.365172, 0.663925], [0.010289, 3.988589, 1.854004], [7.298431, 1.790408, 3.181958], [7.303756, 4.414612, 4.330519], [5.839046, 3.029408, 14.524501], [7.30698, 0.835687, 13.158937], [7.305518, 3.460906, 12.011154], [5.852139, 1.282104, 10.682925], [0.056213, 3.910143, 9.53214], [7.302285, 1.758185, 8.199331], [7.295126, 4.389106, 7.081506], [0.011932, 2.205815, 5.699979], [0.002179, 5.64865, 15.893138], [0.010547, 8.277168, 17.047092], [7.299626, 6.083918, 18.374073], [7.302029, 8.709755, 19.562628], [1.468687, 6.200489, 0.661603], [1.467908, 8.82468, 1.848973], [0.012805, 6.626713, 3.176146], [0.007092, 9.254168, 4.328199], [7.301954, 7.858202, 14.530731], [0.023325, 5.655001, 13.14098], [0.01859, 8.289553, 12.03071], [7.305409, 6.106474, 10.672314], [1.481838, 8.760485, 9.553205], [0.008528, 6.595771, 8.187316], [0.01687, 9.239104, 7.077568], [1.469648, 7.038721, 5.695454]]}}, {"cell": "Σ11(113) tilt boundary with one Cu", "site": "in place of one Au, 0.1 Å from site 1, with like sites only 2.75 Å apart, 11 neighbours at 2.65–2.99 Å and the next at 3.97", "energy_from_the_grain_eV": 0.016, "k_mesh": [4, 4, 2], "energy_eV": -1257162.809795624, "stress_GPa": [[2.0043, 0.0222, -0.0646], [0.0222, 1.4805, -0.0512], [-0.0646, -0.0512, 0.6108]], "total_site_moment_bohr_magnetons": 0.0, "start_made_by": "relaxation in the learned potential PET-OMat", "start_angstrom": {"symbols": ["Au", "Au", "Au", "Au", "Au", "Au", "Au", "Au", "Au", "Au", "Au", "Au", "Au", "Au", "Au", "Au", "Au", "Au", "Au", "Au", "Au", "Au", "Au", "Au", "Au", "Au", "Au", "Au", "Au", "Au", "Au", "Au", "Au", "Au", "Au", "Au", "Au", "Au", "Au", "Au", "Au", "Au", "Au", "Au", "Au", "Au", "Cu", "Au", "Au", "Au", "Au", "Au", "Au", "Au", "Au", "Au", "Au", "Au", "Au", "Au", "Au", "Au", "Au", "Au", "Au", "Au", "Au", "Au", "Au", "Au", "Au", "Au", "Au", "Au", "Au", "Au", "Au", "Au", "Au", "Au", "Au", "Au", "Au", "Au", "Au", "Au", "Au", "Au", "Au", "Au", "Au", "Au", "Au", "Au", "Au", "Au"], "cell": [[8.748961, 0.0, 0.0], [0.0, 9.672341, 0.0], [-1.45816, 0.322411, 20.203903]], "positions": [[1.465371, 0.81959, 15.902052], [1.464397, 3.448798, 17.056715], [0.010524, 1.253626, 18.379841], [0.011102, 3.877736, 19.567623], [2.925939, 1.375493, 0.670433], [2.942952, 3.995595, 1.874496], [1.470514, 1.800766, 3.178746], [1.471347, 4.430171, 4.309448], [0.009674, 3.029615, 14.536109], [1.47278, 0.834864, 13.151182], [1.476689, 3.463908, 12.014068], [0.013928, 1.290001, 10.678857], [2.947563, 3.916278, 9.484807], [1.463938, 1.732951, 8.185692], [1.513823, 4.373845, 7.046112], [2.9362, 2.231988, 5.707189], [2.917134, 5.655433, 15.902533], [2.924813, 8.28447, 17.051889], [1.467875, 6.090244, 18.381595], [1.471282, 8.716757, 19.566651], [4.38469, 6.206025, 0.671623], [4.384819, 8.835734, 1.854738], [2.9413, 6.624375, 3.185566], [2.93142, 9.266307, 4.326351], [1.467552, 7.867027, 14.534812], [2.933611, 5.666186, 13.151605], [2.929488, 8.300289, 12.023655], [1.475982, 6.109676, 10.664949], [4.386641, 8.743924, 9.527816], [2.952709, 6.532145, 8.153464], [2.933113, 9.216688, 7.072896], [4.385453, 7.007929, 5.701863], [4.380414, 0.819419, 15.901737], [4.379589, 3.448247, 17.053702], [2.925758, 1.256754, 18.38255], [2.926332, 3.880349, 19.576508], [5.840407, 1.375911, 0.670373], [5.829555, 3.995471, 1.874137], [4.385124, 1.82301, 3.192639], [4.388919, 4.428782, 4.477352], [2.924735, 3.033015, 14.53425], [4.388827, 0.836054, 13.151026], [4.389059, 3.464756, 12.011145], [2.93471, 1.290965, 10.66696], [5.824552, 3.917167, 9.485736], [4.385564, 1.801343, 8.156973], [4.378582, 4.374926, 7.133824], [5.831502, 2.236193, 5.706775], [5.833093, 5.655139, 15.901946], [5.840747, 8.282509, 17.053306], [4.381722, 6.090727, 18.381225], [4.384202, 8.716932, 19.567482], [7.294629, 6.203259, 0.665872], [7.297026, 8.832133, 1.849453], [5.834723, 6.625234, 3.185836], [5.838855, 9.267583, 4.325869], [4.384275, 7.868375, 14.533893], [5.852618, 5.666587, 13.15055], [5.846751, 8.300314, 12.02294], [4.387744, 6.120662, 10.678657], [7.301186, 8.734709, 9.532733], [5.8149, 6.532834, 8.154168], [5.83302, 9.217553, 7.071935], [7.303509, 7.039644, 5.678377], [7.296452, 0.817198, 15.90173], [7.295287, 3.446403, 17.046817], [5.841515, 1.253503, 18.379504], [5.841013, 3.878373, 19.56617], [0.008357, 1.369079, 0.661751], [0.011176, 3.994701, 1.840538], [7.300283, 1.800776, 3.180024], [7.308603, 4.431244, 4.309372], [5.839108, 3.032478, 14.530055], [7.304734, 0.835057, 13.150882], [7.302496, 3.465454, 12.013697], [5.842045, 1.291403, 10.666676], [0.011626, 3.90902, 9.510468], [7.306731, 1.733626, 8.184653], [7.244281, 4.374836, 7.046295], [0.010444, 2.211216, 5.685089], [0.000217, 5.65461, 15.901821], [0.008164, 8.283075, 17.052396], [7.299887, 6.087271, 18.382394], [7.302593, 8.711921, 19.567398], [1.475367, 6.2034, 0.667023], [1.473015, 8.832132, 1.849449], [0.01349, 6.643887, 3.160526], [0.010895, 9.265236, 4.32214], [7.300116, 7.866372, 14.534209], [0.018861, 5.662881, 13.150019], [0.014114, 8.293989, 12.0248], [7.301928, 6.111681, 10.664038], [1.471964, 8.733479, 9.533101], [0.010104, 6.551714, 8.171546], [0.008457, 9.205699, 7.068132], [1.465718, 7.038901, 5.678024]]}, "relaxed_by_dft_angstrom": {"symbols": ["Au", "Au", "Au", "Au", "Au", "Au", "Au", "Au", "Au", "Au", "Au", "Au", "Au", "Au", "Au", "Au", "Au", "Au", "Au", "Au", "Au", "Au", "Au", "Au", "Au", "Au", "Au", "Au", "Au", "Au", "Au", "Au", "Au", "Au", "Au", "Au", "Au", "Au", "Au", "Au", "Au", "Au", "Au", "Au", "Au", "Au", "Cu", "Au", "Au", "Au", "Au", "Au", "Au", "Au", "Au", "Au", "Au", "Au", "Au", "Au", "Au", "Au", "Au", "Au", "Au", "Au", "Au", "Au", "Au", "Au", "Au", "Au", "Au", "Au", "Au", "Au", "Au", "Au", "Au", "Au", "Au", "Au", "Au", "Au", "Au", "Au", "Au", "Au", "Au", "Au", "Au", "Au", "Au", "Au", "Au", "Au"], "cell": [[8.748961, 0.0, 0.0], [0.0, 9.672341, 0.0], [-1.45816, 0.322411, 20.203903]], "positions": [[1.465434, 0.820034, 15.902533], [1.465458, 3.447618, 17.054588], [0.008649, 1.25273, 18.381425], [0.009577, 3.877276, 19.569295], [2.926855, 1.376213, 0.669363], [2.94086, 3.99917, 1.870172], [1.472757, 1.798767, 3.178321], [1.472244, 4.429048, 4.312287], [0.011267, 3.032636, 14.534684], [1.473593, 0.834217, 13.151224], [1.475844, 3.465351, 12.009429], [0.012058, 1.290931, 10.678109], [2.949135, 3.928158, 9.477691], [1.464378, 1.735184, 8.182985], [1.521251, 4.373955, 7.048196], [2.93958, 2.234829, 5.707369], [2.921891, 5.655526, 15.904288], [2.924422, 8.284804, 17.054492], [1.465217, 6.089755, 18.378793], [1.468104, 8.716551, 19.568558], [4.38416, 6.207821, 0.663339], [4.38555, 8.836013, 1.85365], [2.941997, 6.624498, 3.18023], [2.935544, 9.265226, 4.325977], [1.468598, 7.869268, 14.536204], [2.93104, 5.664925, 13.154875], [2.927397, 8.300659, 12.023925], [1.473534, 6.117322, 10.668122], [4.384894, 8.745254, 9.529632], [2.957904, 6.529406, 8.157569], [2.935791, 9.211849, 7.072552], [4.385388, 6.996039, 5.702568], [4.380452, 0.820046, 15.900322], [4.381342, 3.446302, 17.054291], [2.92427, 1.256788, 18.381645], [2.925034, 3.880867, 19.573383], [5.840819, 1.375964, 0.67007], [5.829439, 3.998942, 1.872197], [4.385907, 1.823351, 3.189767], [4.388683, 4.431578, 4.474939], [2.926823, 3.035439, 14.530979], [4.389523, 0.834689, 13.14892], [4.388659, 3.465159, 12.006989], [2.93227, 1.297249, 10.664107], [5.821638, 3.926783, 9.479051], [4.384487, 1.801416, 8.153597], [4.383274, 4.365473, 7.122724], [5.832045, 2.230937, 5.706844], [5.837761, 5.654937, 15.905735], [5.840364, 8.284205, 17.054769], [4.382051, 6.089501, 18.38025], [4.382325, 8.716689, 19.568292], [7.296651, 6.202668, 0.66506], [7.297516, 8.828657, 1.851094], [5.831858, 6.623602, 3.180804], [5.839765, 9.264291, 4.326167], [4.385208, 7.870038, 14.535191], [5.851154, 5.664814, 13.155928], [5.847506, 8.300397, 12.024109], [4.386907, 6.124553, 10.686825], [7.298334, 8.738574, 9.530871], [5.810226, 6.530142, 8.159114], [5.831043, 9.21179, 7.072837], [7.301558, 7.03483, 5.680365], [7.296609, 0.819673, 15.903574], [7.297546, 3.445857, 17.053085], [5.839139, 1.25283, 18.381093], [5.839185, 3.877156, 19.570721], [0.009379, 1.366881, 0.662912], [0.011286, 3.991433, 1.844652], [7.300068, 1.79789, 3.177939], [7.306414, 4.427505, 4.312268], [5.843062, 3.034052, 14.531408], [7.305708, 0.83374, 13.152158], [7.301114, 3.464462, 12.011239], [5.841095, 1.295553, 10.664488], [0.010733, 3.915026, 9.511404], [7.304877, 1.735376, 8.183524], [7.241609, 4.373837, 7.047482], [0.011146, 2.208284, 5.683801], [0.004202, 5.655539, 15.9031], [0.00762, 8.284491, 17.05471], [7.298557, 6.087086, 18.381777], [7.299609, 8.710821, 19.569431], [1.471905, 6.203372, 0.664579], [1.473013, 8.829367, 1.851278], [0.012053, 6.638166, 3.164405], [0.01336, 9.261743, 4.321718], [7.301896, 7.869033, 14.536488], [0.017174, 5.662352, 13.151777], [0.013157, 8.295957, 12.022963], [7.299767, 6.115604, 10.669764], [1.472374, 8.739819, 9.529878], [0.009325, 6.55251, 8.175367], [0.00861, 9.202847, 7.067621], [1.469435, 7.03564, 5.679762]]}}, {"cell": "Σ11(113) tilt boundary with one Cu", "site": "in place of one Au, 0.1 Å from site 3, with like sites only 2.92 Å apart, 12 neighbours at 2.86–3.03 Å and the next at 4.19", "energy_from_the_grain_eV": 0.159, "k_mesh": [4, 4, 2], "energy_eV": -1257162.669705677, "stress_GPa": [[1.9969, 0.0204, -0.0592], [0.0204, 1.3062, -0.078], [-0.0592, -0.078, 0.5323]], "total_site_moment_bohr_magnetons": 0.0, "start_made_by": "relaxation in the learned potential PET-OMat", "start_angstrom": {"symbols": ["Au", "Au", "Au", "Au", "Au", "Au", "Au", "Au", "Au", "Au", "Au", "Au", "Au", "Au", "Au", "Au", "Au", "Au", "Au", "Au", "Au", "Au", "Au", "Au", "Au", "Au", "Au", "Au", "Au", "Au", "Au", "Cu", "Au", "Au", "Au", "Au", "Au", "Au", "Au", "Au", "Au", "Au", "Au", "Au", "Au", "Au", "Au", "Au", "Au", "Au", "Au", "Au", "Au", "Au", "Au", "Au", "Au", "Au", "Au", "Au", "Au", "Au", "Au", "Au", "Au", "Au", "Au", "Au", "Au", "Au", "Au", "Au", "Au", "Au", "Au", "Au", "Au", "Au", "Au", "Au", "Au", "Au", "Au", "Au", "Au", "Au", "Au", "Au", "Au", "Au", "Au", "Au", "Au", "Au", "Au", "Au"], "cell": [[8.748961, 0.0, 0.0], [0.0, 9.672341, 0.0], [-1.45816, 0.322411, 20.203903]], "positions": [[1.459918, 0.819641, 15.907874], [1.46334, 3.445955, 17.056946], [0.006684, 1.246161, 18.384695], [0.010797, 3.871006, 19.568477], [2.923157, 1.358501, 0.666667], [2.931136, 3.984741, 1.853596], [1.47265, 1.776402, 3.173508], [1.476285, 4.405187, 4.320134], [0.007858, 3.036462, 14.540807], [1.472912, 0.841465, 13.158332], [1.473754, 3.477263, 12.029453], [0.015159, 1.294999, 10.678328], [2.928711, 3.930111, 9.527589], [1.472925, 1.745191, 8.184316], [1.460145, 4.383616, 7.060356], [2.932437, 2.195481, 5.680812], [2.91575, 5.65644, 15.903173], [2.921015, 8.280238, 17.055491], [1.467531, 6.083725, 18.386447], [1.466898, 8.702219, 19.568901], [4.385679, 6.192437, 0.679907], [4.385118, 8.816233, 1.83986], [2.956552, 6.622996, 3.225646], [2.94837, 9.231732, 4.323566], [1.464827, 7.87342, 14.537574], [2.935285, 5.681738, 13.151209], [2.928914, 8.312292, 12.025633], [1.474405, 6.137242, 10.666843], [4.386805, 8.763781, 9.538041], [2.952227, 6.592844, 8.127904], [2.948085, 9.208869, 7.049472], [4.386152, 7.11528, 5.680886], [4.376067, 0.819293, 15.907714], [4.378934, 3.446752, 17.055064], [2.923975, 1.247321, 18.384707], [2.927751, 3.870313, 19.56942], [5.843058, 1.358992, 0.666359], [5.844829, 3.984514, 1.853844], [4.387084, 1.78797, 3.174529], [4.393385, 4.441272, 4.333937], [2.924361, 3.038665, 14.539394], [4.390222, 0.844238, 13.158055], [4.389801, 3.47814, 12.0271], [2.928856, 1.30188, 10.679745], [5.843021, 3.931192, 9.528064], [4.386972, 1.754566, 8.185311], [4.378126, 4.410826, 7.047094], [5.839926, 2.196463, 5.680668], [5.830942, 5.656334, 15.900786], [5.837798, 8.279795, 17.056057], [4.382795, 6.083483, 18.384792], [4.385502, 8.70225, 19.568561], [7.29969, 6.193294, 0.675999], [7.297892, 8.806069, 1.855288], [5.82097, 6.622559, 3.224496], [5.822394, 9.230399, 4.324604], [4.38142, 7.87464, 14.537496], [5.850634, 5.6814, 13.149626], [5.847574, 8.312754, 12.024977], [4.387305, 6.137861, 10.662818], [7.300067, 8.753452, 9.522069], [5.813857, 6.59332, 8.130197], [5.822153, 9.210414, 7.050435], [7.240382, 7.036522, 5.679632], [7.29221, 0.819005, 15.907569], [7.295007, 3.445892, 17.055208], [5.840631, 1.24645, 18.383835], [5.84378, 3.871041, 19.568007], [0.008009, 1.354168, 0.667434], [0.013975, 3.982475, 1.847843], [7.300849, 1.77615, 3.173656], [7.311068, 4.40541, 4.3195], [5.840518, 3.038226, 14.538802], [7.307295, 0.841422, 13.158024], [7.306798, 3.477501, 12.029185], [5.849898, 1.302966, 10.679546], [0.011416, 3.926266, 9.535169], [7.300749, 1.745618, 8.183838], [7.296121, 4.384444, 7.060011], [0.011981, 2.177966, 5.681194], [0.001225, 5.655559, 15.906955], [0.004689, 8.28041, 17.055971], [7.298406, 6.083139, 18.380383], [7.301181, 8.700063, 19.572755], [1.471328, 6.193358, 0.677147], [1.47107, 8.806431, 1.855175], [0.014801, 6.61638, 3.19432], [0.011887, 9.236215, 4.3173], [7.298417, 7.872282, 14.537678], [0.018428, 5.678633, 13.157038], [0.013406, 8.308333, 12.021868], [7.302337, 6.137785, 10.666621], [1.474273, 8.752492, 9.52169], [0.008396, 6.587069, 8.163148], [0.010292, 9.215347, 7.057794], [1.526618, 7.0365, 5.680085]]}, "relaxed_by_dft_angstrom": {"symbols": ["Au", "Au", "Au", "Au", "Au", "Au", "Au", "Au", "Au", "Au", "Au", "Au", "Au", "Au", "Au", "Au", "Au", "Au", "Au", "Au", "Au", "Au", "Au", "Au", "Au", "Au", "Au", "Au", "Au", "Au", "Au", "Cu", "Au", "Au", "Au", "Au", "Au", "Au", "Au", "Au", "Au", "Au", "Au", "Au", "Au", "Au", "Au", "Au", "Au", "Au", "Au", "Au", "Au", "Au", "Au", "Au", "Au", "Au", "Au", "Au", "Au", "Au", "Au", "Au", "Au", "Au", "Au", "Au", "Au", "Au", "Au", "Au", "Au", "Au", "Au", "Au", "Au", "Au", "Au", "Au", "Au", "Au", "Au", "Au", "Au", "Au", "Au", "Au", "Au", "Au", "Au", "Au", "Au", "Au", "Au", "Au"], "cell": [[8.748961, 0.0, 0.0], [0.0, 9.672341, 0.0], [-1.45816, 0.322411, 20.203903]], "positions": [[1.459918, 0.819641, 15.907874], [1.46334, 3.445955, 17.056946], [0.006684, 1.246161, 18.384695], [0.010797, 3.871006, 19.568477], [2.923157, 1.358501, 0.666667], [2.931136, 3.984741, 1.853596], [1.47265, 1.776402, 3.173508], [1.476285, 4.405187, 4.320134], [0.007858, 3.036462, 14.540807], [1.472912, 0.841465, 13.158332], [1.473754, 3.477263, 12.029453], [0.015159, 1.294999, 10.678328], [2.928711, 3.930111, 9.527589], [1.472925, 1.745191, 8.184316], [1.460145, 4.383616, 7.060356], [2.932437, 2.195481, 5.680812], [2.91575, 5.65644, 15.903173], [2.921015, 8.280238, 17.055491], [1.467531, 6.083725, 18.386447], [1.466898, 8.702219, 19.568901], [4.385679, 6.192437, 0.679907], [4.385118, 8.816233, 1.83986], [2.956552, 6.622996, 3.225646], [2.94837, 9.231732, 4.323566], [1.464827, 7.87342, 14.537574], [2.935285, 5.681738, 13.151209], [2.928914, 8.312292, 12.025633], [1.474405, 6.137242, 10.666843], [4.386805, 8.763781, 9.538041], [2.952227, 6.592844, 8.127904], [2.948085, 9.208869, 7.049472], [4.386152, 7.11528, 5.680886], [4.376067, 0.819293, 15.907714], [4.378934, 3.446752, 17.055064], [2.923975, 1.247321, 18.384707], [2.927751, 3.870313, 19.56942], [5.843058, 1.358992, 0.666359], [5.844829, 3.984514, 1.853844], [4.387084, 1.78797, 3.174529], [4.393385, 4.441272, 4.333937], [2.924361, 3.038665, 14.539394], [4.390222, 0.844238, 13.158055], [4.389801, 3.47814, 12.0271], [2.928856, 1.30188, 10.679745], [5.843021, 3.931192, 9.528064], [4.386972, 1.754566, 8.185311], [4.378126, 4.410826, 7.047094], [5.839926, 2.196463, 5.680668], [5.830942, 5.656334, 15.900786], [5.837798, 8.279795, 17.056057], [4.382795, 6.083483, 18.384792], [4.385502, 8.70225, 19.568561], [7.29969, 6.193294, 0.675999], [7.297892, 8.806069, 1.855288], [5.82097, 6.622559, 3.224496], [5.822394, 9.230399, 4.324604], [4.38142, 7.87464, 14.537496], [5.850634, 5.6814, 13.149626], [5.847574, 8.312754, 12.024977], [4.387305, 6.137861, 10.662818], [7.300067, 8.753452, 9.522069], [5.813857, 6.59332, 8.130197], [5.822153, 9.210414, 7.050435], [7.240382, 7.036522, 5.679632], [7.29221, 0.819005, 15.907569], [7.295007, 3.445892, 17.055208], [5.840631, 1.24645, 18.383835], [5.84378, 3.871041, 19.568007], [0.008009, 1.354168, 0.667434], [0.013975, 3.982475, 1.847843], [7.300849, 1.77615, 3.173656], [7.311068, 4.40541, 4.3195], [5.840518, 3.038226, 14.538802], [7.307295, 0.841422, 13.158024], [7.306798, 3.477501, 12.029185], [5.849898, 1.302966, 10.679546], [0.011416, 3.926266, 9.535169], [7.300749, 1.745618, 8.183838], [7.296121, 4.384444, 7.060011], [0.011981, 2.177966, 5.681194], [0.001225, 5.655559, 15.906955], [0.004689, 8.28041, 17.055971], [7.298406, 6.083139, 18.380383], [7.301181, 8.700063, 19.572755], [1.471328, 6.193358, 0.677147], [1.47107, 8.806431, 1.855175], [0.014801, 6.61638, 3.19432], [0.011887, 9.236215, 4.3173], [7.298417, 7.872282, 14.537678], [0.018428, 5.678633, 13.157038], [0.013406, 8.308333, 12.021868], [7.302337, 6.137785, 10.666621], [1.474273, 8.752492, 9.52169], [0.008396, 6.587069, 8.163148], [0.010292, 9.215347, 7.057794], [1.526618, 7.0365, 5.680085]]}}, {"cell": "clean Σ5(100) twist boundary", "k_mesh": [4, 4, 2], "energy_eV": -1316346.947718376, "stress_GPa": [[1.8846, -0.038, -0.0541], [-0.038, 1.7833, 0.018], [-0.0541, 0.018, 0.1908]], "total_site_moment_bohr_magnetons": 0.0, "start_made_by": "relaxation in the learned potential PET-OMat", "start_angstrom": {"symbols": ["Au", "Au", "Au", "Au", "Au", "Au", "Au", "Au", "Au", "Au", "Au", "Au", "Au", "Au", "Au", "Au", "Au", "Au", "Au", "Au", "Au", "Au", "Au", "Au", "Au", "Au", "Au", "Au", "Au", "Au", "Au", "Au", "Au", "Au", "Au", "Au", "Au", "Au", "Au", "Au", "Au", "Au", "Au", "Au", "Au", "Au", "Au", "Au", "Au", "Au", "Au", "Au", "Au", "Au", "Au", "Au", "Au", "Au", "Au", "Au", "Au", "Au", "Au", "Au", "Au", "Au", "Au", "Au", "Au", "Au", "Au", "Au", "Au", "Au", "Au", "Au", "Au", "Au", "Au", "Au", "Au", "Au", "Au", "Au", "Au", "Au", "Au", "Au", "Au", "Au", "Au", "Au", "Au", "Au", "Au", "Au", "Au", "Au", "Au", "Au"], "cell": [[8.748961, -2.91632, 0.0], [2.91632, 8.748961, 0.0], [1.749792, -0.583264, 21.268301]], "positions": [[10.52832, 2.248546, 17.20622], [4.685574, 2.324675, 16.860195], [4.673985, 5.31329, 17.206249], [7.675675, 2.337467, 17.205697], [10.43812, -0.601266, 17.205359], [11.928068, 3.802462, 19.191777], [6.127068, 3.735578, 19.197805], [9.05504, 0.870618, 19.289798], [3.24663, 0.924336, 19.188972], [3.276237, 3.7679, 19.193999], [0.018773, 0.001207, 0.010574], [10.527249, -0.582976, 21.277035], [10.520151, 2.338549, 21.267928], [2.93247, 2.913242, 0.02152], [2.925372, 5.834768, 0.012413], [1.524553, 1.449329, 2.097671], [10.176384, 1.483891, 2.09545], [10.205991, 4.327455, 2.100476], [4.397581, 4.381173, 1.99965], [7.325553, 1.516214, 2.091643], [2.9243, 3.003246, 4.083229], [3.014501, 5.853057, 4.08409], [5.776946, 2.914324, 4.083752], [8.778636, -0.061499, 4.0832], [8.767047, 2.927117, 4.429254], [2.695462, 1.97962, 14.71824], [10.855504, 3.252784, 14.71735], [4.333188, 4.31359, 14.71738], [6.668658, 2.67314, 14.717902], [9.053063, 0.868845, 15.063404], [4.685056, 2.32728, 12.633801], [4.145741, 6.396571, 12.731822], [9.364015, -1.114792, 12.734627], [8.74641, 2.862464, 12.725794], [11.046468, 1.177823, 12.729601], [9.642631, -3.206745, 10.644724], [9.058894, 0.871101, 10.633778], [2.635133, 2.047729, 10.646564], [10.817488, 3.204062, 10.642885], [4.393726, 4.380691, 10.655671], [8.767564, 2.924512, 8.655648], [2.406153, 4.073968, 8.559848], [4.706211, 2.389328, 8.563655], [4.088606, 6.366584, 8.554822], [9.30688, -1.14478, 8.557627], [10.757159, 3.272172, 6.571209], [4.399557, 4.382946, 6.226045], [6.783963, 2.578652, 6.571547], [9.119432, 0.938202, 6.572069], [2.597117, 1.999008, 6.572098], [4.695679, -0.667775, 17.20622], [10.518215, 5.240995, 16.860195], [7.590305, -0.519351, 17.206249], [1.843034, -0.578853, 17.205697], [7.521799, 5.231375, 17.205359], [6.095427, 0.886142, 19.191777], [9.043388, -2.097063, 19.197805], [6.138719, 6.703259, 19.289798], [9.079271, 3.840657, 19.188972], [9.108878, 6.684221, 19.193999], [5.851414, 2.917528, 0.010574], [7.610928, 5.249665, 21.277035], [4.68751, -0.577771, 21.267928], [8.765111, 5.829563, 0.02152], [5.841692, 0.002127, 0.012413], [7.357194, 4.36565, 2.097671], [4.343743, -1.432429, 2.09545], [4.37335, 1.411135, 2.100476], [7.313901, -1.451468, 1.99965], [4.409232, 7.348855, 2.091643], [8.756941, 5.919566, 4.083229], [5.930821, 0.020416, 4.08409], [11.609587, 5.830644, 4.083752], [5.862316, 5.771142, 4.0832], [2.934406, 0.010796, 4.429254], [8.528103, 4.89594, 14.71824], [5.022863, 0.336463, 14.71735], [7.249509, -1.519051, 14.71738], [9.584978, -3.159501, 14.717902], [6.136743, 6.701486, 15.063404], [10.517697, 5.2436, 12.633801], [7.062061, 0.56393, 12.731822], [6.447695, 4.717849, 12.734627], [2.913769, -0.053857, 12.725794], [5.213827, -1.738497, 12.729601], [6.72631, 2.625896, 10.644724], [6.142574, 6.703742, 10.633778], [8.467774, 4.96405, 10.646564], [4.984847, 0.287742, 10.642885], [7.310047, -1.45195, 10.655671], [2.934923, 0.008191, 8.655648], [5.322473, -1.758673, 8.559848], [10.538852, 5.305648, 8.563655], [7.004926, 0.533943, 8.554822], [6.39056, 4.687861, 8.557627], [4.924518, 0.355851, 6.571209], [7.315878, -1.449695, 6.226045], [3.867642, 8.411293, 6.571547], [6.203112, 6.770843, 6.572069], [8.429758, 4.915328, 6.572098]]}, "relaxed_by_dft_angstrom": {"symbols": ["Au", "Au", "Au", "Au", "Au", "Au", "Au", "Au", "Au", "Au", "Au", "Au", "Au", "Au", "Au", "Au", "Au", "Au", "Au", "Au", "Au", "Au", "Au", "Au", "Au", "Au", "Au", "Au", "Au", "Au", "Au", "Au", "Au", "Au", "Au", "Au", "Au", "Au", "Au", "Au", "Au", "Au", "Au", "Au", "Au", "Au", "Au", "Au", "Au", "Au", "Au", "Au", "Au", "Au", "Au", "Au", "Au", "Au", "Au", "Au", "Au", "Au", "Au", "Au", "Au", "Au", "Au", "Au", "Au", "Au", "Au", "Au", "Au", "Au", "Au", "Au", "Au", "Au", "Au", "Au", "Au", "Au", "Au", "Au", "Au", "Au", "Au", "Au", "Au", "Au", "Au", "Au", "Au", "Au", "Au", "Au", "Au", "Au", "Au", "Au"], "cell": [[8.748961, -2.91632, 0.0], [2.91632, 8.748961, 0.0], [1.749792, -0.583264, 21.268301]], "positions": [[10.526207, 2.264002, 17.208182], [4.684093, 2.327112, 16.847706], [4.674184, 5.304876, 17.207951], [7.659124, 2.337966, 17.210229], [10.451172, -0.59909, 17.207412], [11.932421, 3.810074, 19.191038], [6.125629, 3.748337, 19.205041], [9.05925, 0.8701, 19.289341], [3.245659, 0.915497, 19.188831], [3.271506, 3.769402, 19.191925], [0.018774, 0.001207, 0.010574], [10.532606, -0.584734, 21.27878], [10.524332, 2.340078, 21.271041], [2.928289, 2.911713, 0.018408], [2.920015, 5.836526, 0.010669], [1.5202, 1.441717, 2.098411], [10.181115, 1.48239, 2.097524], [10.206961, 4.336295, 2.100617], [4.393371, 4.381691, 2.000107], [7.326992, 1.503454, 2.084407], [2.926414, 2.98779, 4.081267], [3.001449, 5.850881, 4.082037], [5.793497, 2.913825, 4.07922], [8.778437, -0.053084, 4.081498], [8.768527, 2.92468, 4.441743], [2.686326, 1.989192, 14.716188], [10.850295, 3.246172, 14.715649], [4.344153, 4.324686, 14.715418], [6.682198, 2.663608, 14.71337], [9.05571, 0.869907, 15.075893], [4.681378, 2.329391, 12.634258], [4.146825, 6.405272, 12.732562], [9.359488, -1.122446, 12.734768], [8.755216, 2.871808, 12.718558], [11.051153, 1.176186, 12.731675], [9.642631, -3.206745, 10.644724], [9.061322, 0.867369, 10.63689], [2.629792, 2.049537, 10.64482], [10.822828, 3.202255, 10.644629], [4.391299, 4.384423, 10.652558], [8.771243, 2.922401, 8.655191], [2.401467, 4.075605, 8.557774], [4.697404, 2.379983, 8.570891], [4.093133, 6.374237, 8.554681], [9.305796, -1.153481, 8.556887], [10.766295, 3.262599, 6.573261], [4.396911, 4.381885, 6.213555], [6.770423, 2.588183, 6.576078], [9.108468, 0.927105, 6.574031], [2.602325, 2.005619, 6.5738], [4.693566, -0.652319, 17.208182], [10.516734, 5.243432, 16.847706], [7.590505, -0.527765, 17.207951], [1.826484, -0.578354, 17.210229], [7.534852, 5.233551, 17.207412], [6.09978, 0.893754, 19.191038], [9.041949, -2.084303, 19.205041], [6.142929, 6.702741, 19.289341], [9.0783, 3.831817, 19.188831], [9.104147, 6.685722, 19.191925], [5.851414, 2.917528, 0.010574], [7.616285, 5.247906, 21.27878], [4.691691, -0.576242, 21.271041], [8.760929, 5.828033, 0.018408], [5.836336, 0.003885, 0.010669], [7.352841, 4.358038, 2.098411], [4.348474, -1.433931, 2.097524], [4.374321, 1.419974, 2.100617], [7.309692, -1.450949, 2.000107], [4.410671, 7.336095, 2.084407], [8.759055, 5.90411, 4.081267], [5.917769, 0.018241, 4.082037], [11.626137, 5.830146, 4.07922], [5.862116, 5.779556, 4.081498], [2.935887, 0.008359, 4.441743], [8.518966, 4.905513, 14.716188], [5.017655, 0.329852, 14.715649], [7.260473, -1.507954, 14.715418], [9.598518, -3.169032, 14.71337], [6.139389, 6.702547, 15.075893], [10.514018, 5.245711, 12.634258], [7.063145, 0.572632, 12.732562], [6.443167, 4.710195, 12.734768], [2.922576, -0.044512, 12.718558], [5.218513, -1.740134, 12.731675], [6.72631, 2.625896, 10.644724], [6.145001, 6.700009, 10.63689], [8.462433, 4.965857, 10.64482], [4.990188, 0.285934, 10.644629], [7.307619, -1.448218, 10.652558], [2.938603, 0.00608, 8.655191], [5.317788, -1.757035, 8.557774], [10.530045, 5.296304, 8.570891], [7.009453, 0.541597, 8.554681], [6.389475, 4.67916, 8.556887], [4.933654, 0.346279, 6.573261], [7.313232, -1.450756, 6.213555], [3.854103, 8.420824, 6.576078], [6.192147, 6.759746, 6.574031], [8.434966, 4.92194, 6.5738]]}}, {"cell": "Σ5(100) twist boundary with one Cu", "site": "in place of one Au, 0.1 Å from site 4, with like sites only 2.85 Å apart, 12 neighbours at 2.79–3.14 Å and the next at 4.12", "energy_from_the_grain_eV": -0.015, "k_mesh": [4, 4, 2], "energy_eV": -1309814.6842107698, "stress_GPa": [[2.2574, -0.0499, -0.0721], [-0.0499, 2.2113, 0.02], [-0.0721, 0.02, 0.6269]], "total_site_moment_bohr_magnetons": 0.0, "start_made_by": "relaxation in the learned potential PET-OMat", "start_angstrom": {"symbols": ["Au", "Au", "Au", "Au", "Au", "Au", "Au", "Au", "Au", "Au", "Au", "Au", "Au", "Au", "Au", "Au", "Au", "Au", "Au", "Au", "Au", "Au", "Au", "Au", "Au", "Au", "Au", "Au", "Au", "Au", "Au", "Cu", "Au", "Au", "Au", "Au", "Au", "Au", "Au", "Au", "Au", "Au", "Au", "Au", "Au", "Au", "Au", "Au", "Au", "Au", "Au", "Au", "Au", "Au", "Au", "Au", "Au", "Au", "Au", "Au", "Au", "Au", "Au", "Au", "Au", "Au", "Au", "Au", "Au", "Au", "Au", "Au", "Au", "Au", "Au", "Au", "Au", "Au", "Au", "Au", "Au", "Au", "Au", "Au", "Au", "Au", "Au", "Au", "Au", "Au", "Au", "Au", "Au", "Au", "Au", "Au", "Au", "Au", "Au", "Au"], "cell": [[8.748961, -2.91632, 0.0], [2.91632, 8.748961, 0.0], [1.749792, -0.583264, 21.268301]], "positions": [[10.544573, 2.273157, 17.177407], [4.682169, 2.337476, 16.832457], [4.690554, 5.297284, 17.197423], [7.672115, 2.343266, 17.188444], [10.462374, -0.589752, 17.19479], [11.944612, 3.812469, 19.179253], [6.139476, 3.749124, 19.197311], [9.072651, 0.883018, 19.277101], [3.254686, 0.922161, 19.185212], [3.281792, 3.777221, 19.183167], [0.026525, 0.007882, 0.010309], [10.540102, -0.574864, 21.276608], [10.533968, 2.347585, 21.26977], [2.937119, 2.917235, 0.015436], [2.929183, 5.841359, 0.009232], [1.524496, 1.452033, 2.101564], [10.18727, 1.489557, 2.101838], [10.212273, 4.344925, 2.103654], [4.39758, 4.387317, 2.00452], [7.330871, 1.510022, 2.08874], [2.929513, 2.99047, 4.093005], [2.999365, 5.857833, 4.091029], [5.798581, 2.92403, 4.088682], [8.781228, -0.04036, 4.091932], [8.761243, 2.932278, 4.456449], [2.698818, 1.986926, 14.700185], [10.861047, 3.242524, 14.66154], [4.32381, 4.395146, 14.669141], [6.655189, 2.699369, 14.707297], [9.06273, 0.873492, 15.060998], [4.677434, 2.31964, 12.641926], [4.087255, 6.403952, 12.701249], [9.371623, -1.126152, 12.749052], [8.726102, 2.878435, 12.718894], [11.061927, 1.194226, 12.717484], [9.64782, -3.23739, 10.684081], [9.057614, 0.869562, 10.648612], [2.627673, 2.033161, 10.670225], [10.839788, 3.207208, 10.673323], [4.375768, 4.416478, 10.707796], [8.765956, 2.930312, 8.678834], [2.3949, 4.074135, 8.584135], [4.689339, 2.381352, 8.602864], [4.081724, 6.368905, 8.552179], [9.306646, -1.156614, 8.575902], [10.754341, 3.264668, 6.583494], [4.390781, 4.386411, 6.225748], [6.753993, 2.592199, 6.598591], [9.09642, 0.932788, 6.59392], [2.604865, 2.01354, 6.593667], [4.701122, -0.646857, 17.208709], [10.532836, 5.235951, 16.829915], [7.600384, -0.52298, 17.202393], [1.836111, -0.56841, 17.201181], [7.548699, 5.241167, 17.202033], [6.114286, 0.898762, 19.188265], [9.054569, -2.078525, 19.19834], [6.151905, 6.705604, 19.286922], [9.09284, 3.834452, 19.17626], [9.116833, 6.68976, 19.189479], [5.862526, 2.925331, 0.008906], [7.626887, 5.252486, 21.27818], [4.6999, -0.57021, 21.27324], [8.770955, 5.833142, 0.015111], [5.847873, 0.010879, 0.007239], [7.359588, 4.36654, 2.103861], [4.355083, -1.426441, 2.102945], [4.380865, 1.427699, 2.104565], [7.313179, -1.442657, 2.005952], [4.415637, 7.342869, 2.088955], [8.761257, 5.909997, 4.094832], [5.91797, 0.028138, 4.094997], [11.630841, 5.840348, 4.083715], [5.861979, 5.789422, 4.089381], [2.937282, 0.016918, 4.457002], [8.516566, 4.905709, 14.705392], [5.026777, 0.331046, 14.715582], [7.285423, -1.524345, 14.717268], [9.614402, -3.23868, 14.683266], [6.12756, 6.703096, 15.066101], [10.537876, 5.221707, 12.638157], [7.069738, 0.572342, 12.743681], [6.367902, 4.801663, 12.766443], [2.886148, -0.13883, 12.752493], [5.246291, -1.734691, 12.73287], [6.710411, 2.642607, 10.66757], [6.098028, 6.694921, 10.674462], [8.444441, 4.96789, 10.67604], [4.97817, 0.276911, 10.665777], [7.316484, -1.45779, 10.664587], [2.932062, -9.1e-05, 8.675219], [5.310431, -1.761395, 8.584334], [10.527159, 5.292511, 8.591275], [7.003402, 0.541673, 8.576931], [6.379047, 4.683482, 8.5855], [4.932588, 0.338952, 6.593368], [7.314565, -1.446321, 6.224259], [3.847846, 8.430631, 6.587513], [6.183887, 6.760992, 6.590046], [8.423812, 4.92742, 6.591369]]}, "relaxed_by_dft_angstrom": {"symbols": ["Au", "Au", "Au", "Au", "Au", "Au", "Au", "Au", "Au", "Au", "Au", "Au", "Au", "Au", "Au", "Au", "Au", "Au", "Au", "Au", "Au", "Au", "Au", "Au", "Au", "Au", "Au", "Au", "Au", "Au", "Au", "Cu", "Au", "Au", "Au", "Au", "Au", "Au", "Au", "Au", "Au", "Au", "Au", "Au", "Au", "Au", "Au", "Au", "Au", "Au", "Au", "Au", "Au", "Au", "Au", "Au", "Au", "Au", "Au", "Au", "Au", "Au", "Au", "Au", "Au", "Au", "Au", "Au", "Au", "Au", "Au", "Au", "Au", "Au", "Au", "Au", "Au", "Au", "Au", "Au", "Au", "Au", "Au", "Au", "Au", "Au", "Au", "Au", "Au", "Au", "Au", "Au", "Au", "Au", "Au", "Au", "Au", "Au", "Au", "Au"], "cell": [[8.748961, -2.91632, 0.0], [2.91632, 8.748961, 0.0], [1.749792, -0.583264, 21.268301]], "positions": [[10.544573, 2.273157, 17.177407], [4.682169, 2.337476, 16.832457], [4.690554, 5.297284, 17.197423], [7.672115, 2.343266, 17.188444], [10.462374, -0.589752, 17.19479], [11.944612, 3.812469, 19.179253], [6.139476, 3.749124, 19.197311], [9.072651, 0.883018, 19.277101], [3.254686, 0.922161, 19.185212], [3.281792, 3.777221, 19.183167], [0.026525, 0.007882, 0.010309], [10.540102, -0.574864, 21.276608], [10.533968, 2.347585, 21.26977], [2.937119, 2.917235, 0.015436], [2.929183, 5.841359, 0.009232], [1.524496, 1.452033, 2.101564], [10.18727, 1.489557, 2.101838], [10.212273, 4.344925, 2.103654], [4.39758, 4.387317, 2.00452], [7.330871, 1.510022, 2.08874], [2.929513, 2.99047, 4.093005], [2.999365, 5.857833, 4.091029], [5.798581, 2.92403, 4.088682], [8.781228, -0.04036, 4.091932], [8.761243, 2.932278, 4.456449], [2.698818, 1.986926, 14.700185], [10.861047, 3.242524, 14.66154], [4.32381, 4.395146, 14.669141], [6.655189, 2.699369, 14.707297], [9.06273, 0.873492, 15.060998], [4.677434, 2.31964, 12.641926], [4.087255, 6.403952, 12.701249], [9.371623, -1.126152, 12.749052], [8.726102, 2.878435, 12.718894], [11.061927, 1.194226, 12.717484], [9.64782, -3.23739, 10.684081], [9.057614, 0.869562, 10.648612], [2.627673, 2.033161, 10.670225], [10.839788, 3.207208, 10.673323], [4.375768, 4.416478, 10.707796], [8.765956, 2.930312, 8.678834], [2.3949, 4.074135, 8.584135], [4.689339, 2.381352, 8.602864], [4.081724, 6.368905, 8.552179], [9.306646, -1.156614, 8.575902], [10.754341, 3.264668, 6.583494], [4.390781, 4.386411, 6.225748], [6.753993, 2.592199, 6.598591], [9.09642, 0.932788, 6.59392], [2.604865, 2.01354, 6.593667], [4.701122, -0.646857, 17.208709], [10.532836, 5.235951, 16.829915], [7.600384, -0.52298, 17.202393], [1.836111, -0.56841, 17.201181], [7.548699, 5.241167, 17.202033], [6.114286, 0.898762, 19.188265], [9.054569, -2.078525, 19.19834], [6.151905, 6.705604, 19.286922], [9.09284, 3.834452, 19.17626], [9.116833, 6.68976, 19.189479], [5.862526, 2.925331, 0.008906], [7.626887, 5.252486, 21.27818], [4.6999, -0.57021, 21.27324], [8.770955, 5.833142, 0.015111], [5.847873, 0.010879, 0.007239], [7.359588, 4.36654, 2.103861], [4.355083, -1.426441, 2.102945], [4.380865, 1.427699, 2.104565], [7.313179, -1.442657, 2.005952], [4.415637, 7.342869, 2.088955], [8.761257, 5.909997, 4.094832], [5.91797, 0.028138, 4.094997], [11.630841, 5.840348, 4.083715], [5.861979, 5.789422, 4.089381], [2.937282, 0.016918, 4.457002], [8.516566, 4.905709, 14.705392], [5.026777, 0.331046, 14.715582], [7.285423, -1.524345, 14.717268], [9.614402, -3.23868, 14.683266], [6.12756, 6.703096, 15.066101], [10.537876, 5.221707, 12.638157], [7.069738, 0.572342, 12.743681], [6.367902, 4.801663, 12.766443], [2.886148, -0.13883, 12.752493], [5.246291, -1.734691, 12.73287], [6.710411, 2.642607, 10.66757], [6.098028, 6.694921, 10.674462], [8.444441, 4.96789, 10.67604], [4.97817, 0.276911, 10.665777], [7.316484, -1.45779, 10.664587], [2.932062, -9.1e-05, 8.675219], [5.310431, -1.761395, 8.584334], [10.527159, 5.292511, 8.591275], [7.003402, 0.541673, 8.576931], [6.379047, 4.683482, 8.5855], [4.932588, 0.338952, 6.593368], [7.314565, -1.446321, 6.224259], [3.847846, 8.430631, 6.587513], [6.183887, 6.760992, 6.590046], [8.423812, 4.92742, 6.591369]]}}, {"cell": "Σ5(100) twist boundary with one Cu", "site": "in place of one Au, 0.0 Å from site 5, 12 neighbours at 2.81–2.92 Å and the next at 4.08", "energy_from_the_grain_eV": -0.015, "k_mesh": [4, 4, 2], "energy_eV": -1309814.6817132318, "stress_GPa": [[2.2894, -0.0432, -0.0601], [-0.0432, 2.1825, 0.0232], [-0.0601, 0.0232, 0.6874]], "total_site_moment_bohr_magnetons": 0.0, "start_made_by": "relaxation in the learned potential PET-OMat", "start_angstrom": {"symbols": ["Au", "Au", "Au", "Au", "Au", "Au", "Au", "Au", "Au", "Au", "Au", "Au", "Au", "Au", "Au", "Au", "Au", "Au", "Au", "Au", "Au", "Au", "Au", "Au", "Au", "Au", "Au", "Au", "Au", "Au", "Au", "Au", "Au", "Au", "Au", "Au", "Au", "Au", "Au", "Au", "Au", "Au", "Au", "Au", "Au", "Au", "Au", "Au", "Au", "Au", "Au", "Au", "Au", "Au", "Au", "Au", "Au", "Au", "Au", "Au", "Au", "Au", "Au", "Au", "Au", "Au", "Au", "Au", "Au", "Au", "Au", "Au", "Au", "Au", "Au", "Au", "Au", "Au", "Au", "Au", "Cu", "Au", "Au", "Au", "Au", "Au", "Au", "Au", "Au", "Au", "Au", "Au", "Au", "Au", "Au", "Au", "Au", "Au", "Au", "Au"], "cell": [[8.748961, -2.91632, 0.0], [2.91632, 8.748961, 0.0], [1.749792, -0.583264, 21.268301]], "positions": [[10.548535, 2.275087, 17.179395], [4.684081, 2.331473, 16.838406], [4.697512, 5.309509, 17.204617], [7.668685, 2.318313, 17.203499], [10.45053, -0.583489, 17.203308], [11.941769, 3.811405, 19.182582], [6.139974, 3.742184, 19.19704], [9.066196, 0.871564, 19.280955], [3.2456, 0.917534, 19.180001], [3.281018, 3.775427, 19.183573], [0.022913, 0.002988, 0.008885], [10.537082, -0.581099, 21.275306], [10.531925, 2.341313, 21.271253], [2.935357, 2.910597, 0.012745], [2.93011, 5.835338, 0.008323], [1.522289, 1.445344, 2.099045], [10.187493, 1.482461, 2.10093], [10.213172, 4.337031, 2.103565], [4.399089, 4.379264, 2.006374], [7.330322, 1.501379, 2.089519], [2.928622, 2.981509, 4.09081], [3.001095, 5.851193, 4.090584], [5.797242, 2.910616, 4.091423], [8.780635, -0.046921, 4.093712], [8.765986, 2.924743, 4.459942], [2.680975, 1.968711, 14.715091], [10.811168, 3.28176, 14.668666], [4.306547, 4.341697, 14.715978], [6.68465, 2.70897, 14.717994], [9.056247, 0.876489, 15.063269], [4.681194, 2.339772, 12.641287], [4.103292, 6.43433, 12.727415], [9.342264, -1.153489, 12.727406], [8.765245, 2.921122, 12.71381], [11.030139, 1.160354, 12.739641], [9.601497, -3.20771, 10.708544], [9.056837, 0.876718, 10.645805], [2.624023, 2.044957, 10.658375], [10.806241, 3.254925, 10.711825], [4.369663, 4.397766, 10.665314], [8.77609, 2.940373, 8.682234], [2.392301, 4.084162, 8.577698], [4.690829, 2.384519, 8.588863], [4.078992, 6.38611, 8.587624], [9.304638, -1.155238, 8.586128], [10.764068, 3.256057, 6.587348], [4.385568, 4.38072, 6.225745], [6.763536, 2.603389, 6.599944], [9.094047, 0.926466, 6.59691], [2.596549, 2.003368, 6.589364], [4.683758, -0.659554, 17.201109], [10.516464, 5.24697, 16.833408], [7.583653, -0.541172, 17.185215], [1.818844, -0.565393, 17.186831], [7.550182, 5.216552, 17.18297], [6.101866, 0.883843, 19.182431], [9.044949, -2.082436, 19.196573], [6.149517, 6.702863, 19.281816], [9.088837, 3.825814, 19.177029], [9.106203, 6.679128, 19.181658], [5.858643, 2.913817, 0.008543], [7.623188, 5.244365, 21.277338], [4.69491, -0.578389, 21.270074], [8.765917, 5.826575, 0.015788], [5.839808, 0.000829, 0.007045], [7.356951, 4.356303, 2.105622], [4.351464, -1.437328, 2.102716], [4.378406, 1.418771, 2.102896], [7.312569, -1.448915, 2.004828], [4.41502, 7.335177, 2.089924], [8.764321, 5.899151, 4.090481], [5.915331, 0.015447, 4.092864], [11.632785, 5.83527, 4.085563], [5.864838, 5.778367, 4.097603], [2.93882, 0.003917, 4.455712], [8.537195, 4.954956, 14.666396], [5.048443, 0.336821, 14.718488], [7.293293, -1.517305, 14.667647], [9.57514, -3.190863, 14.671173], [6.137343, 6.71091, 15.064902], [10.514086, 5.258705, 12.656753], [7.077033, 0.611631, 12.738569], [6.412286, 4.737783, 12.743193], [2.949491, -0.051478, 12.727435], [5.257828, -1.742283, 12.723997], [6.72664, 2.653059, 10.654503], [6.144065, 6.705322, 10.650509], [8.508418, 4.983956, 10.711715], [5.002347, 0.291096, 10.653897], [7.316949, -1.479994, 10.710829], [2.927341, 0.005347, 8.678245], [5.317464, -1.757529, 8.589706], [10.529679, 5.303286, 8.579522], [7.01015, 0.540964, 8.57686], [6.387894, 4.689494, 8.582359], [4.936702, 0.346876, 6.591933], [7.31106, -1.449262, 6.227229], [3.849623, 8.419743, 6.589429], [6.18546, 6.759603, 6.597087], [8.433307, 4.929905, 6.591864]]}, "relaxed_by_dft_angstrom": {"symbols": ["Au", "Au", "Au", "Au", "Au", "Au", "Au", "Au", "Au", "Au", "Au", "Au", "Au", "Au", "Au", "Au", "Au", "Au", "Au", "Au", "Au", "Au", "Au", "Au", "Au", "Au", "Au", "Au", "Au", "Au", "Au", "Au", "Au", "Au", "Au", "Au", "Au", "Au", "Au", "Au", "Au", "Au", "Au", "Au", "Au", "Au", "Au", "Au", "Au", "Au", "Au", "Au", "Au", "Au", "Au", "Au", "Au", "Au", "Au", "Au", "Au", "Au", "Au", "Au", "Au", "Au", "Au", "Au", "Au", "Au", "Au", "Au", "Au", "Au", "Au", "Au", "Au", "Au", "Au", "Au", "Cu", "Au", "Au", "Au", "Au", "Au", "Au", "Au", "Au", "Au", "Au", "Au", "Au", "Au", "Au", "Au", "Au", "Au", "Au", "Au"], "cell": [[8.748961, -2.91632, 0.0], [2.91632, 8.748961, 0.0], [1.749792, -0.583264, 21.268301]], "positions": [[10.548535, 2.275087, 17.179395], [4.684081, 2.331473, 16.838406], [4.697512, 5.309509, 17.204617], [7.668685, 2.318313, 17.203499], [10.45053, -0.583489, 17.203308], [11.941769, 3.811405, 19.182582], [6.139974, 3.742184, 19.19704], [9.066196, 0.871564, 19.280955], [3.2456, 0.917534, 19.180001], [3.281018, 3.775427, 19.183573], [0.022913, 0.002988, 0.008885], [10.537082, -0.581099, 21.275306], [10.531925, 2.341313, 21.271253], [2.935357, 2.910597, 0.012745], [2.93011, 5.835338, 0.008323], [1.522289, 1.445344, 2.099045], [10.187493, 1.482461, 2.10093], [10.213172, 4.337031, 2.103565], [4.399089, 4.379264, 2.006374], [7.330322, 1.501379, 2.089519], [2.928622, 2.981509, 4.09081], [3.001095, 5.851193, 4.090584], [5.797242, 2.910616, 4.091423], [8.780635, -0.046921, 4.093712], [8.765986, 2.924743, 4.459942], [2.680975, 1.968711, 14.715091], [10.811168, 3.28176, 14.668666], [4.306547, 4.341697, 14.715978], [6.68465, 2.70897, 14.717994], [9.056247, 0.876489, 15.063269], [4.681194, 2.339772, 12.641287], [4.103292, 6.43433, 12.727415], [9.342264, -1.153489, 12.727406], [8.765245, 2.921122, 12.71381], [11.030139, 1.160354, 12.739641], [9.601497, -3.20771, 10.708544], [9.056837, 0.876718, 10.645805], [2.624023, 2.044957, 10.658375], [10.806241, 3.254925, 10.711825], [4.369663, 4.397766, 10.665314], [8.77609, 2.940373, 8.682234], [2.392301, 4.084162, 8.577698], [4.690829, 2.384519, 8.588863], [4.078992, 6.38611, 8.587624], [9.304638, -1.155238, 8.586128], [10.764068, 3.256057, 6.587348], [4.385568, 4.38072, 6.225745], [6.763536, 2.603389, 6.599944], [9.094047, 0.926466, 6.59691], [2.596549, 2.003368, 6.589364], [4.683758, -0.659554, 17.201109], [10.516464, 5.24697, 16.833408], [7.583653, -0.541172, 17.185215], [1.818844, -0.565393, 17.186831], [7.550182, 5.216552, 17.18297], [6.101866, 0.883843, 19.182431], [9.044949, -2.082436, 19.196573], [6.149517, 6.702863, 19.281816], [9.088837, 3.825814, 19.177029], [9.106203, 6.679128, 19.181658], [5.858643, 2.913817, 0.008543], [7.623188, 5.244365, 21.277338], [4.69491, -0.578389, 21.270074], [8.765917, 5.826575, 0.015788], [5.839808, 0.000829, 0.007045], [7.356951, 4.356303, 2.105622], [4.351464, -1.437328, 2.102716], [4.378406, 1.418771, 2.102896], [7.312569, -1.448915, 2.004828], [4.41502, 7.335177, 2.089924], [8.764321, 5.899151, 4.090481], [5.915331, 0.015447, 4.092864], [11.632785, 5.83527, 4.085563], [5.864838, 5.778367, 4.097603], [2.93882, 0.003917, 4.455712], [8.537195, 4.954956, 14.666396], [5.048443, 0.336821, 14.718488], [7.293293, -1.517305, 14.667647], [9.57514, -3.190863, 14.671173], [6.137343, 6.71091, 15.064902], [10.514086, 5.258705, 12.656753], [7.077033, 0.611631, 12.738569], [6.412286, 4.737783, 12.743193], [2.949491, -0.051478, 12.727435], [5.257828, -1.742283, 12.723997], [6.72664, 2.653059, 10.654503], [6.144065, 6.705322, 10.650509], [8.508418, 4.983956, 10.711715], [5.002347, 0.291096, 10.653897], [7.316949, -1.479994, 10.710829], [2.927341, 0.005347, 8.678245], [5.317464, -1.757529, 8.589706], [10.529679, 5.303286, 8.579522], [7.01015, 0.540964, 8.57686], [6.387894, 4.689494, 8.582359], [4.936702, 0.346876, 6.591933], [7.31106, -1.449262, 6.227229], [3.849623, 8.419743, 6.589429], [6.18546, 6.759603, 6.597087], [8.433307, 4.929905, 6.591864]]}}, {"cell": "Σ5(100) twist boundary with one Cu", "site": "in place of one Au, 0.3 Å from site 1, with like sites only 2.70 Å apart, 10 neighbours at 2.57–3.25 Å and the next at 3.87", "energy_from_the_grain_eV": 0.016, "k_mesh": [4, 4, 2], "energy_eV": -1309814.6464773784, "stress_GPa": [[2.3496, -0.035, -0.2936], [-0.035, 2.2141, 0.136], [-0.2936, 0.136, 0.7884]], "total_site_moment_bohr_magnetons": 0.0, "start_made_by": "relaxation in the learned potential PET-OMat", "start_angstrom": {"symbols": ["Au", "Au", "Au", "Au", "Au", "Au", "Au", "Au", "Au", "Au", "Au", "Au", "Au", "Au", "Au", "Au", "Au", "Au", "Au", "Au", "Au", "Au", "Au", "Au", "Au", "Au", "Au", "Au", "Au", "Au", "Au", "Au", "Au", "Au", "Au", "Au", "Au", "Au", "Au", "Au", "Au", "Au", "Au", "Au", "Au", "Au", "Au", "Au", "Au", "Au", "Au", "Au", "Au", "Au", "Au", "Au", "Au", "Au", "Au", "Au", "Au", "Au", "Au", "Au", "Au", "Au", "Au", "Au", "Au", "Au", "Au", "Au", "Au", "Au", "Au", "Cu", "Au", "Au", "Au", "Au", "Au", "Au", "Au", "Au", "Au", "Au", "Au", "Au", "Au", "Au", "Au", "Au", "Au", "Au", "Au", "Au", "Au", "Au", "Au", "Au"], "cell": [[8.748961, -2.91632, 0.0], [2.91632, 8.748961, 0.0], [1.749792, -0.583264, 21.268301]], "positions": [[10.755778, 2.137805, 17.111713], [4.730415, 2.27612, 16.894737], [4.909486, 5.206666, 17.221475], [7.799918, 2.240311, 17.18306], [10.582549, -0.702769, 17.254315], [12.079741, 3.716849, 19.158102], [6.313654, 3.683979, 19.188547], [9.197184, 0.82726, 19.276524], [3.388928, 0.799673, 19.174669], [3.416738, 3.695628, 19.192305], [0.134445, -0.065256, 0.013902], [10.645533, -0.648159, 21.268992], [10.64042, 2.279881, 21.260585], [3.047655, 2.85038, 0.000631], [3.047787, 5.783198, -0.014078], [1.600357, 1.399668, 2.0942], [10.268942, 1.433817, 2.088015], [10.299214, 4.286143, 2.081602], [4.473264, 4.351258, 1.999316], [7.41623, 1.451298, 2.089944], [3.005616, 2.944823, 4.072358], [3.043447, 5.818425, 4.102312], [5.851098, 2.878727, 4.063338], [8.85405, -0.088633, 4.102283], [8.779018, 2.910698, 4.44636], [2.579815, 2.05866, 14.675589], [10.56062, 3.396944, 14.729663], [4.104588, 4.438329, 14.771594], [6.607705, 2.904178, 14.836823], [9.006779, 0.866334, 15.043449], [4.61086, 2.428599, 12.683614], [3.983195, 6.496615, 12.780454], [9.19841, -1.06742, 12.776093], [8.582368, 2.989692, 12.751512], [10.905995, 1.274022, 12.739718], [9.530698, -3.126153, 10.6647], [8.940826, 0.936519, 10.68201], [2.529048, 2.119525, 10.682568], [10.703239, 3.289086, 10.671152], [4.265004, 4.454826, 10.681258], [8.697321, 2.977683, 8.671704], [2.30457, 4.133634, 8.577965], [4.602497, 2.437744, 8.582672], [3.993735, 6.433576, 8.585478], [9.223363, -1.089721, 8.588716], [10.708429, 3.305992, 6.561446], [4.363217, 4.394832, 6.229196], [6.705734, 2.646053, 6.612478], [9.012782, 0.967451, 6.59093], [2.518405, 2.057729, 6.57945], [4.869219, -0.794979, 17.125658], [10.586509, 5.195311, 16.904045], [7.772219, -0.60968, 17.231075], [1.946637, -0.662822, 17.162785], [7.726434, 5.082798, 17.000937], [6.219881, 0.818559, 19.160731], [9.173428, -2.179181, 19.22976], [6.301979, 6.632044, 19.244314], [9.235757, 3.746554, 19.129217], [9.207111, 6.599287, 19.169996], [5.969928, 2.86251, 0.001676], [7.735866, 5.180561, 21.266786], [4.801544, -0.645631, 21.260754], [8.868592, 5.758031, 0.00104], [5.942703, -0.051704, -0.01024], [7.436514, 4.314453, 2.098274], [4.430017, -1.482535, 2.094056], [4.462549, 1.371976, 2.078726], [7.380804, -1.481618, 1.998587], [4.501687, 7.284391, 2.101007], [8.837948, 5.861783, 4.0731], [5.959432, -0.012464, 4.101038], [11.68042, 5.799323, 4.067553], [5.938845, 5.739979, 4.112658], [2.945885, -0.003304, 4.444714], [8.369092, 5.019875, 14.503772], [4.895127, 0.448756, 14.727735], [6.999749, -1.539942, 14.828858], [9.492252, -3.090483, 14.769566], [6.147924, 6.668541, 15.03288], [10.372883, 5.339207, 12.678736], [6.963696, 0.663902, 12.833532], [6.285236, 4.801464, 12.770004], [2.791689, 0.01518, 12.731185], [5.10777, -1.661126, 12.751498], [6.618192, 2.709245, 10.666371], [6.028808, 6.77172, 10.664308], [8.346599, 5.044234, 10.650379], [4.893945, 0.372313, 10.691912], [7.193622, -1.37307, 10.681232], [2.87377, 0.070404, 8.677554], [5.233453, -1.686366, 8.571043], [10.435969, 5.353293, 8.573957], [6.917183, 0.607051, 8.593359], [6.297057, 4.748096, 8.581177], [4.882327, 0.398074, 6.561798], [7.281672, -1.438121, 6.227691], [3.791749, 8.476616, 6.61365], [6.10157, 6.812212, 6.593811], [8.346386, 4.974583, 6.578653]]}, "relaxed_by_dft_angstrom": {"symbols": ["Au", "Au", "Au", "Au", "Au", "Au", "Au", "Au", "Au", "Au", "Au", "Au", "Au", "Au", "Au", "Au", "Au", "Au", "Au", "Au", "Au", "Au", "Au", "Au", "Au", "Au", "Au", "Au", "Au", "Au", "Au", "Au", "Au", "Au", "Au", "Au", "Au", "Au", "Au", "Au", "Au", "Au", "Au", "Au", "Au", "Au", "Au", "Au", "Au", "Au", "Au", "Au", "Au", "Au", "Au", "Au", "Au", "Au", "Au", "Au", "Au", "Au", "Au", "Au", "Au", "Au", "Au", "Au", "Au", "Au", "Au", "Au", "Au", "Au", "Au", "Cu", "Au", "Au", "Au", "Au", "Au", "Au", "Au", "Au", "Au", "Au", "Au", "Au", "Au", "Au", "Au", "Au", "Au", "Au", "Au", "Au", "Au", "Au", "Au", "Au"], "cell": [[8.748961, -2.91632, 0.0], [2.91632, 8.748961, 0.0], [1.749792, -0.583264, 21.268301]], "positions": [[10.730384, 2.149155, 17.115769], [4.747091, 2.282274, 16.891937], [4.885316, 5.23036, 17.224294], [7.788596, 2.250455, 17.186702], [10.575778, -0.689527, 17.249435], [12.061112, 3.7261, 19.158891], [6.294767, 3.688605, 19.189904], [9.191627, 0.829293, 19.276587], [3.385479, 0.812187, 19.172801], [3.409633, 3.70358, 19.192661], [0.134149, -0.068811, 0.007627], [10.645837, -0.648962, 21.266241], [10.634223, 2.280545, 21.262832], [3.046376, 2.849159, 0.00362], [3.042642, 5.783699, -0.010412], [1.604992, 1.394137, 2.094937], [10.275662, 1.429956, 2.084411], [10.298992, 4.282188, 2.08382], [4.480579, 4.343568, 1.999092], [7.420417, 1.448737, 2.092955], [3.007659, 2.946383, 4.072613], [3.045968, 5.816419, 4.101764], [5.850791, 2.872543, 4.066827], [8.8588, -0.088213, 4.099648], [8.785419, 2.909942, 4.446009], [2.587377, 2.046276, 14.683227], [10.581427, 3.404866, 14.723615], [4.118101, 4.419437, 14.772964], [6.62257, 2.874751, 14.813468], [9.002067, 0.87442, 15.039214], [4.605064, 2.430652, 12.67659], [3.997457, 6.483806, 12.780922], [9.206568, -1.065289, 12.778979], [8.592136, 2.98934, 12.74658], [10.904544, 1.272002, 12.743356], [9.526383, -3.127969, 10.669775], [8.939208, 0.93738, 10.674526], [2.526324, 2.120919, 10.682469], [10.703337, 3.289927, 10.675058], [4.268407, 4.455097, 10.680198], [8.690578, 2.982559, 8.671413], [2.298308, 4.136973, 8.582178], [4.598543, 2.441381, 8.576398], [3.992361, 6.436199, 8.589517], [9.220223, -1.090572, 8.586766], [10.711977, 3.306518, 6.565086], [4.365055, 4.396752, 6.228217], [6.711227, 2.641481, 6.608492], [9.018507, 0.969065, 6.58974], [2.518159, 2.059226, 6.578948], [4.863217, -0.789703, 17.130219], [10.583778, 5.201711, 16.904431], [7.763161, -0.593851, 17.222985], [1.952687, -0.649151, 17.169101], [7.708298, 5.095729, 16.999685], [6.214348, 0.818294, 19.16605], [9.167415, -2.170038, 19.224193], [6.296681, 6.634997, 19.250247], [9.214131, 3.759626, 19.131784], [9.207795, 6.604515, 19.172541], [5.967774, 2.859522, 0.001751], [7.731126, 5.18156, 21.269817], [4.799397, -0.645521, 21.265093], [8.868738, 5.757353, 0.001248], [5.944837, -0.051003, -0.006176], [7.438993, 4.310562, 2.10033], [4.439805, -1.488109, 2.09143], [4.464096, 1.36668, 2.082851], [7.393761, -1.489968, 1.993999], [4.504618, 7.279971, 2.102241], [8.843427, 5.861495, 4.073534], [5.965048, -0.017363, 4.099055], [11.683897, 5.795024, 4.068333], [5.94286, 5.738782, 4.110018], [2.951497, -0.005121, 4.445391], [8.385777, 5.00059, 14.52332], [4.906782, 0.444215, 14.72278], [7.008536, -1.553789, 14.82275], [9.501798, -3.097684, 14.765481], [6.145608, 6.666198, 15.037536], [10.372996, 5.341074, 12.67876], [6.964302, 0.656172, 12.819973], [6.305282, 4.79959, 12.780406], [2.798694, 0.014424, 12.728959], [5.102982, -1.6722, 12.760215], [6.614521, 2.705251, 10.662526], [6.027438, 6.771368, 10.666141], [8.346441, 5.04383, 10.653224], [4.890229, 0.371252, 10.688152], [7.193424, -1.372534, 10.681652], [2.863505, 0.073943, 8.678433], [5.221466, -1.685163, 8.577161], [10.432468, 5.358625, 8.574142], [6.913122, 0.603472, 8.587287], [6.2927, 4.745845, 8.578465], [4.88109, 0.396491, 6.560631], [7.284795, -1.435109, 6.227234], [3.794154, 8.473183, 6.610779], [6.102827, 6.810469, 6.593657], [8.349778, 4.977341, 6.579873]]}}, {"cell": "Σ5(100) twist boundary with one Cu", "site": "interstitial, 9 neighbours at 2.49–2.77 Å and the next at 3.61", "energy_from_the_grain_eV": 0.253, "k_mesh": [4, 4, 2], "energy_eV": -1322977.9095365494, "stress_GPa": [[0.6433, -0.09, -0.3871], [-0.09, 0.6865, 0.1183], [-0.3871, 0.1183, -0.4806]], "total_site_moment_bohr_magnetons": 0.0, "start_made_by": "relaxation in the learned potential PET-OMat", "start_angstrom": {"symbols": ["Au", "Au", "Au", "Au", "Au", "Au", "Au", "Au", "Au", "Au", "Au", "Au", "Au", "Au", "Au", "Au", "Au", "Au", "Au", "Au", "Au", "Au", "Au", "Au", "Au", "Au", "Au", "Au", "Au", "Au", "Au", "Au", "Au", "Au", "Au", "Au", "Au", "Au", "Au", "Au", "Au", "Au", "Au", "Au", "Au", "Au", "Au", "Au", "Au", "Au", "Au", "Au", "Au", "Au", "Au", "Au", "Au", "Au", "Au", "Au", "Au", "Au", "Au", "Au", "Au", "Au", "Au", "Au", "Au", "Au", "Au", "Au", "Au", "Au", "Au", "Au", "Au", "Au", "Au", "Au", "Au", "Au", "Au", "Au", "Au", "Au", "Au", "Au", "Au", "Au", "Au", "Au", "Au", "Au", "Au", "Au", "Au", "Au", "Au", "Au", "Cu"], "cell": [[8.748961, -2.91632, 0.0], [2.91632, 8.748961, 0.0], [1.749792, -0.583264, 21.268301]], "positions": [[10.803506, 2.212436, 17.174783], [4.640235, 2.167797, 16.879041], [4.954569, 5.102724, 17.266552], [7.906386, 2.339569, 17.274232], [10.616652, -0.651497, 17.268124], [12.175509, 3.735569, 19.159531], [6.363447, 3.708518, 19.297675], [9.249818, 0.841804, 19.319622], [3.422557, 0.813501, 19.196793], [3.449797, 3.699479, 19.232418], [0.186649, -0.050613, 0.027653], [10.68917, -0.636438, 21.294598], [10.704236, 2.29304, 21.291621], [3.083633, 2.862026, 0.029477], [3.089849, 5.799108, 0.013122], [1.646869, 1.412015, 2.100509], [10.310508, 1.446609, 2.110368], [10.351896, 4.294406, 2.093602], [4.511068, 4.365704, 2.010111], [7.462338, 1.457662, 2.108139], [3.049569, 2.95415, 4.074052], [3.100786, 5.831874, 4.104771], [5.885068, 2.900544, 4.050352], [8.903442, -0.097214, 4.103504], [8.800878, 2.905557, 4.419526], [2.424535, 1.94987, 14.618431], [10.536712, 3.393609, 14.721368], [3.820536, 4.373717, 14.882558], [6.453074, 3.401921, 15.121217], [9.140145, 0.909684, 15.092498], [4.589897, 2.428092, 12.819124], [3.947493, 6.389188, 12.692026], [9.15169, -1.07159, 12.630127], [8.481989, 2.91433, 12.852549], [10.854379, 1.236897, 12.693323], [9.472449, -3.186575, 10.50732], [8.867918, 0.960714, 10.670094], [2.470594, 2.136427, 10.615911], [10.682673, 3.227709, 10.62087], [4.247309, 4.387486, 10.66007], [8.66759, 2.957773, 8.642788], [2.269728, 4.109052, 8.543928], [4.570485, 2.431298, 8.561664], [3.984818, 6.360874, 8.514119], [9.170841, -1.088134, 8.522891], [10.692849, 3.277243, 6.525622], [4.371917, 4.382717, 6.221547], [6.678261, 2.624395, 6.597246], [8.977311, 0.974362, 6.572409], [2.475494, 2.043991, 6.544482], [4.936247, -0.725709, 17.173592], [10.682621, 5.207684, 16.924527], [7.83101, -0.661927, 17.322982], [2.020971, -0.641954, 17.13559], [7.79832, 5.181796, 17.258717], [6.287755, 0.868878, 19.215242], [9.240203, -2.178574, 19.246589], [6.32453, 6.66269, 19.26427], [9.337413, 3.76826, 19.229281], [9.256776, 6.641597, 19.25797], [6.029959, 2.879226, 0.052991], [7.791053, 5.216716, 21.319784], [4.843752, -0.617858, 21.28494], [8.937108, 5.779419, 0.039663], [5.996694, -0.03198, 0.021254], [7.492741, 4.330091, 2.111559], [4.479963, -1.452378, 2.120956], [4.50538, 1.384614, 2.09764], [7.428837, -1.467844, 2.012659], [4.549974, 7.294307, 2.108328], [8.889805, 5.877112, 4.069867], [6.009125, 0.011731, 4.120471], [11.724025, 5.806641, 4.056501], [5.993954, 5.74406, 4.109815], [2.969798, -0.004348, 4.433411], [8.433894, 5.248782, 14.618692], [4.422123, 0.051466, 14.597356], [7.343471, -1.45498, 14.734401], [9.543659, -3.259285, 14.695203], [5.842621, 6.483202, 14.979698], [10.421082, 5.291287, 12.580168], [6.809295, 0.658326, 12.890577], [6.279748, 4.779838, 12.682727], [2.662178, -0.003925, 12.497703], [5.133462, -1.677499, 12.545896], [6.582481, 2.686935, 10.713336], [6.007556, 6.716689, 10.554951], [8.362281, 4.980091, 10.611954], [4.844334, 0.419559, 10.662316], [7.178003, -1.378684, 10.590202], [2.858905, 0.066822, 8.639246], [5.22318, -1.700516, 8.531595], [10.395686, 5.316477, 8.504339], [6.872106, 0.622317, 8.588798], [6.303647, 4.701725, 8.557606], [4.861113, 0.394024, 6.547419], [7.284647, -1.451667, 6.218421], [3.786927, 8.440145, 6.599725], [6.10386, 6.80477, 6.583214], [8.319504, 4.949249, 6.532721], [6.575477, 0.888098, 15.613527]]}, "relaxed_by_dft_angstrom": {"symbols": ["Au", "Au", "Au", "Au", "Au", "Au", "Au", "Au", "Au", "Au", "Au", "Au", "Au", "Au", "Au", "Au", "Au", "Au", "Au", "Au", "Au", "Au", "Au", "Au", "Au", "Au", "Au", "Au", "Au", "Au", "Au", "Au", "Au", "Au", "Au", "Au", "Au", "Au", "Au", "Au", "Au", "Au", "Au", "Au", "Au", "Au", "Au", "Au", "Au", "Au", "Au", "Au", "Au", "Au", "Au", "Au", "Au", "Au", "Au", "Au", "Au", "Au", "Au", "Au", "Au", "Au", "Au", "Au", "Au", "Au", "Au", "Au", "Au", "Au", "Au", "Au", "Au", "Au", "Au", "Au", "Au", "Au", "Au", "Au", "Au", "Au", "Au", "Au", "Au", "Au", "Au", "Au", "Au", "Au", "Au", "Au", "Au", "Au", "Au", "Au", "Cu"], "cell": [[8.748961, -2.91632, 0.0], [2.91632, 8.748961, 0.0], [1.749792, -0.583264, 21.268301]], "positions": [[10.778459, 2.198418, 17.166943], [4.677305, 2.19413, 16.942227], [4.928965, 5.144638, 17.267939], [7.895025, 2.347604, 17.26666], [10.612628, -0.665453, 17.255447], [12.14718, 3.7391, 19.171044], [6.339313, 3.706759, 19.286459], [9.243255, 0.842486, 19.307892], [3.411219, 0.82103, 19.203739], [3.439666, 3.707094, 19.233823], [0.186495, -0.054136, 0.033002], [10.68833, -0.635627, 21.294617], [10.694894, 2.293915, 21.287805], [3.081853, 2.862976, 0.032309], [3.087696, 5.803668, 0.019347], [1.653176, 1.406614, 2.105426], [10.321845, 1.443173, 2.106393], [10.351721, 4.290986, 2.09693], [4.522632, 4.364886, 2.005636], [7.473871, 1.458787, 2.109582], [3.058814, 2.953546, 4.070784], [3.103758, 5.829641, 4.107653], [5.887671, 2.895583, 4.044771], [8.914086, -0.097109, 4.105973], [8.809351, 2.904213, 4.414529], [2.441595, 1.96335, 14.620369], [10.573647, 3.396402, 14.714661], [3.839652, 4.367888, 14.879805], [6.440259, 3.375908, 15.091018], [9.124689, 0.923367, 15.068671], [4.582758, 2.426439, 12.771875], [3.95995, 6.393101, 12.700325], [9.164321, -1.078559, 12.637177], [8.503137, 2.9134, 12.827468], [10.861897, 1.236904, 12.689802], [9.469532, -3.192069, 10.525107], [8.868077, 0.947029, 10.665676], [2.486957, 2.130463, 10.621374], [10.669517, 3.227222, 10.626148], [4.249913, 4.396048, 10.651275], [8.654074, 2.957513, 8.641369], [2.265466, 4.110515, 8.547311], [4.571322, 2.431178, 8.544536], [3.97452, 6.367509, 8.528228], [9.179197, -1.093829, 8.537855], [10.687001, 3.283297, 6.529883], [4.369665, 4.385711, 6.22292], [6.680914, 2.612766, 6.585648], [8.984985, 0.973401, 6.57667], [2.479224, 2.04504, 6.543182], [4.921039, -0.717326, 17.172311], [10.675931, 5.203645, 16.929302], [7.827976, -0.650416, 17.306889], [2.005981, -0.647036, 17.152284], [7.76597, 5.196281, 17.248033], [6.280432, 0.859651, 19.222526], [9.230129, -2.169515, 19.248623], [6.319746, 6.667452, 19.272463], [9.312891, 3.777438, 19.221634], [9.257722, 6.642913, 19.245459], [6.025573, 2.875313, 0.044914], [7.789055, 5.215885, 21.308507], [4.842836, -0.623077, 21.287301], [8.937014, 5.781162, 0.040303], [6.001157, -0.034255, 0.021649], [7.495424, 4.329239, 2.106419], [4.491397, -1.460955, 2.117185], [4.510513, 1.377647, 2.091917], [7.443575, -1.472222, 2.014589], [4.558286, 7.292749, 2.117715], [8.89772, 5.875932, 4.071298], [6.019136, 0.009277, 4.114998], [11.726352, 5.801379, 4.063946], [6.000765, 5.74029, 4.110737], [2.977583, -0.008282, 4.429768], [8.451432, 5.204802, 14.62763], [4.441169, 0.093857, 14.601721], [7.314026, -1.463311, 14.730671], [9.54606, -3.232032, 14.705122], [5.871981, 6.497769, 14.985494], [10.420953, 5.290682, 12.584168], [6.825128, 0.667549, 12.894272], [6.287691, 4.781455, 12.684496], [2.673012, -0.008316, 12.512572], [5.133039, -1.676793, 12.574034], [6.581522, 2.677885, 10.696452], [6.009683, 6.721232, 10.56541], [8.355257, 4.981919, 10.616968], [4.857312, 0.400766, 10.652405], [7.176173, -1.387827, 10.599219], [2.850189, 0.070086, 8.643287], [5.209966, -1.703577, 8.537465], [10.386401, 5.319615, 8.505711], [6.875445, 0.606446, 8.574804], [6.292915, 4.70223, 8.553665], [4.85969, 0.38606, 6.542373], [7.284606, -1.450704, 6.225172], [3.783312, 8.442938, 6.605576], [6.092704, 6.80662, 6.585977], [8.306439, 4.949789, 6.531587], [6.57659, 0.879651, 15.622442]]}}], "run_times": ["r²SCAN equation of state in the DFT code (1 atoms): 14 s on 16 vCPUs (Intel Xeon).", "vibrations with the learned potential PET-OMat (108 atoms): 68 s on 16 vCPUs (Intel Xeon).", "search for sites, and vibrations, with the learned potential PET-OMat, 4 runs (96 to 108 atoms): 113 to 266 s each on 16 vCPUs (AMD EPYC, Intel Xeon).", "r²SCAN relaxation, 8 runs (96 to 108 atoms): 106 to 301 s each on 16 vCPUs (AMD EPYC, Intel Xeon).", "search for the boundary's structure with the learned potential PET-OMat, 3 runs (96 to 100 atoms): 54 to 71 s each on 16 vCPUs (AMD EPYC, Intel Xeon).", "r²SCAN relaxation, 8 runs (96 to 101 atoms): 137 to 481 s each on 60 vCPUs (AMD EPYC)."]}